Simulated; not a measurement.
{"series": "Oxygen vacancies in amorphous oxides with In:M = 2:1", "what_changes": "the cation M, with the O that keeps every cation fully oxidised, and the cells' size and rate of cooling where the members' names differ in them. Size alone can do as much as a cation, since In-rich cells of 60 metal atoms quenched 2 to 3% denser than those of 72. Films of In, Ga and Zn alone, but for In₂O₃ in its smaller cells, were quenched by another version of the learned potential", "about": "These values are gathered from the members' own records, and the series may have further members that aren't given here. A pair of members is compared in the methods that have both. The methods disagree on it if two put it in opposite orders, each by more than any stated margin, and it's otherwise too close to tell if one is within that margin. Signs are counted likewise. A percentage is null where the mean size is within the margin. Agreement between methods doesn't show that they're right.", "quantities": [{"quantity": "the share of sites that aren't at charge +2 with the Fermi level at the conduction edge, before any hop, in %", "methods_and_checks": [{"for": ["In:Zn = 2:1, in cells of 168 atoms, cooled at 30 K/ps", "In:Ga = 2:1, in cells of 180 atoms, cooled at 10 K/ps"], "about": "Plane-wave PAW DFT, in periodic amorphous cells of about 72 metal atoms that a learned potential quenched and r²SCAN relaxed. r²SCAN found the structures, and the hybrids are single points there. DD-PBE0 has 1/ε∞ of exact exchange, and HISS is a double range-separated hybrid. \"HSE06, relaxed\" is no single point, but has each structure converged again in HSE06. At each charge DFT relaxed starting structures about the site, and for a full shell that stayed there a learned potential proposed more. The lowest form at the site was taken, which needn't be the lowest in the cell. Where hops were searched, it then settled, step by step, into any lower minimum that it reaches with its electrons kept, either over less than 0.2 eV or, if that minimum is no hop away, by a way no higher than its lowest hop. Values are for the settled form unless they say otherwise. A vacancy lies at that O site of the perfect film which is left over when all O are matched to those by the least movement, so it can move while trapped electrons stay on some of the same metals. An ionised one often settles at another site, and its main level then includes that move. Annealing, which wasn't done, would let an ionised one find lower sites and the glass close up further about it, and so raise its levels. A formation energy has the Fermi level at the conduction edge, counts O from ½O₂ and H from ½H₂ at rest, and has Kumagai and Oba's correction for a charge's images. A level (q/q′) is the Fermi level at which those charges tie. Levels are counted from the same method's conduction edge in the perfect cell, with its atoms at rest, so a negative one is in the gap and a positive one in the band. A site that traps nothing in r²SCAN counts as a donor in the hybrids too, in which no search was made. From each method's conduction edge, 29 levels lay on average 0.57 eV higher in r²SCAN than in the RPA with G₀W₀'s edge, and 0.40 higher in HSE06 (19 and 14% of G₀W₀'s gap). DD-PBE0's and HISS's differed from the RPA's by 2 and 5% of it (root mean squares), though their gaps are 17% wider. In a larger sample r²SCAN's offset from the RPA was about 60% greater in Ga₂O₃ than in In-rich films, and HSE06's 35% (from seven and eight levels), so both probably understate a fall in levels with Ga. Shallow forms may ionise in a larger cell, and are commonest in films with little Ga. We found no measured thermodynamic level or formation energy of this defect in an amorphous film, so those and their trends with composition are unchecked. In crystalline ZnO, each method makes the vacancy deep, with no stable +1 charge, as is observed. Its filled level's depth there was 32% (1.0 eV) less than its absorption peak's energy in HSE06, which misses our bar of 0.8 eV, and 9 to 11% less in DD-PBE0 and HISS. With no bar set, 53 neutral vacancies' filled levels in amorphous InGaZnO₄ were compared with the mean optical depths of states in two sorts of transistor, which were put down to vacancies only by comparison with DFT. On average HSE06's were 17 and 31% too shallow, DD-PBE0's 36 and 13% too deep, and HISS's within 15%. HSE06's gap of amorphous InGaZnO₄ is 21% under measured ones, and DD-PBE0's and HISS's are 8 to 9% over."}, {"for": ["In:Al = 2:1, in cells of 150 atoms, cooled at 30 K/ps"], "about": "Plane-wave PAW DFT, in periodic amorphous cells of 52 to 72 metal atoms that a learned potential quenched and r²SCAN relaxed. r²SCAN found the structures, and the hybrids are single points there. DD-PBE0 has 1/ε∞ of exact exchange, and HISS is a double range-separated hybrid. \"HSE06, relaxed\" is no single point, but has each structure converged again in HSE06. At each charge DFT relaxed starting structures about the site, and for a full shell that stayed there a learned potential proposed more. The lowest form at the site was taken, which needn't be the lowest in the cell. Where hops were searched, it then settled, step by step, into any lower minimum that it reaches with its electrons kept, either over less than 0.2 eV or, if that minimum is no hop away, by a way no higher than its lowest hop. Values are for the settled form unless they say otherwise. A vacancy lies at that O site of the perfect film which is left over when all O are matched to those by the least movement, so it can move while trapped electrons stay on some of the same metals. An ionised one often settles at another site, and its main level then includes that move. Annealing, which wasn't done, would let an ionised one find lower sites and the glass close up further about it, and so raise its levels. Where no other start held two electrons, some moved metals or an O by 1 to 3 Å to make room for them, and how fast such a form arises is unknown. A formation energy has the Fermi level at the conduction edge, counts O from ½O₂ and H from ½H₂ at rest, and has Kumagai and Oba's correction for a charge's images. A level (q/q′) is the Fermi level at which those charges tie. Levels are counted from the same method's conduction edge in the perfect cell, with its atoms at rest, so a negative one is in the gap and a positive one in the band. A site that traps nothing in r²SCAN counts as a donor in the hybrids too, in which no search was made. A random sample of defects was repeated, across some tens of amorphous oxides of In or Sn with various other cations. From each method's conduction edge, 136 levels lay on average 0.53 eV higher in r²SCAN than in the RPA with G₀W₀'s edge, and 0.38 higher in HSE06 (20 and 14% of G₀W₀'s gap). DD-PBE0's and HISS's differed from the RPA's by 2 and 4% of it (root mean squares), though their gaps are 19 and 23% wider. None of those was a one-electron level, or that of a hydroxyl's own search. Shallow forms may ionise in a larger cell. Nothing that this method gives for defects in this film has been checked against measurements. Against six measured amorphous oxides with Sn or Mg, HSE06's gaps were on average 31% too narrow, and HISS's and DD-PBE0's 12 and 15% off (root mean squares). What follows is of the same method in oxides of In, Ga and Zn alone. We found no measured thermodynamic level or formation energy of this defect in an amorphous film, so those and their trends with composition are unchecked. In crystalline ZnO, each method makes the vacancy deep, with no stable +1 charge, as is observed. Its filled level's depth there was 32% (1.0 eV) less than its absorption peak's energy in HSE06, which misses our bar of 0.8 eV, and 9 to 11% less in DD-PBE0 and HISS. With no bar set, 53 neutral vacancies' filled levels in amorphous InGaZnO₄ were compared with the mean optical depths of states in two sorts of transistor, which were put down to vacancies only by comparison with DFT. On average HSE06's were 17 and 31% too shallow, DD-PBE0's 36 and 13% too deep, and HISS's within 15%. HSE06's gap of amorphous InGaZnO₄ is 21% under measured ones, and DD-PBE0's and HISS's are 8 to 9% over."}], "members": [{"member": "In:Zn = 2:1, in cells of 168 atoms, cooled at 30 K/ps", "note": "Of 32 sites.", "r²SCAN": 0.0, "HSE06": 0.0, "DD-PBE0": 22.0, "HISS": 22.0}, {"member": "In:Al = 2:1, in cells of 150 atoms, cooled at 30 K/ps", "note": "Of 12 sites.", "r²SCAN": 8.0, "HSE06": 33.0, "DD-PBE0": 58.0, "HISS": 50.0}, {"member": "In:Ga = 2:1, in cells of 180 atoms, cooled at 10 K/ps", "note": "Of 32 sites.", "r²SCAN": 3.0, "HSE06": 9.0, "DD-PBE0": 34.0, "HISS": 38.0}], "agreement": {"margin": 20.0, "all methods": {"on_each_member's_sign": {"agree": 0, "disagree": 0, "too_close_to_tell": 3}, "on_each_pair's_order": {"agree": 0, "disagree": 0, "too_close_to_tell": 3}}, "HSE06 against r²SCAN": {"on_each_member's_sign": {"agree": 0, "disagree": 0, "too_close_to_tell": 3}, "on_each_pair's_order": {"agree": 0, "disagree": 0, "too_close_to_tell": 3}, "mean_difference": 10.3, "mean_absolute_difference_as_percent_of_the_mean_size": null, "mean_absolute_difference_in_changes_between_members_as_percent_of_their_mean_size": null}, "DD-PBE0 against r²SCAN": {"on_each_member's_sign": {"agree": 0, "disagree": 0, "too_close_to_tell": 3}, "on_each_pair's_order": {"agree": 0, "disagree": 0, "too_close_to_tell": 3}, "mean_difference": 34.3, "mean_absolute_difference_as_percent_of_the_mean_size": null, "mean_absolute_difference_in_changes_between_members_as_percent_of_their_mean_size": null}, "HISS against r²SCAN": {"on_each_member's_sign": {"agree": 0, "disagree": 0, "too_close_to_tell": 3}, "on_each_pair's_order": {"agree": 0, "disagree": 0, "too_close_to_tell": 3}, "mean_difference": 33.0, "mean_absolute_difference_as_percent_of_the_mean_size": null, "mean_absolute_difference_in_changes_between_members_as_percent_of_their_mean_size": null}}}, {"quantity": "the mean over sites of the level (+2/0) from the conduction edge, in eV", "methods_and_checks": [{"for": ["In:Zn = 2:1, in cells of 168 atoms, cooled at 30 K/ps", "In:Ga = 2:1, in cells of 180 atoms, cooled at 10 K/ps"], "about": "Plane-wave PAW DFT, in periodic amorphous cells of about 72 metal atoms that a learned potential quenched and r²SCAN relaxed. r²SCAN found the structures, and the hybrids are single points there. DD-PBE0 has 1/ε∞ of exact exchange, and HISS is a double range-separated hybrid. \"HSE06, relaxed\" is no single point, but has each structure converged again in HSE06. At each charge DFT relaxed starting structures about the site, and for a full shell that stayed there a learned potential proposed more. The lowest form at the site was taken, which needn't be the lowest in the cell. Where hops were searched, it then settled, step by step, into any lower minimum that it reaches with its electrons kept, either over less than 0.2 eV or, if that minimum is no hop away, by a way no higher than its lowest hop. Values are for the settled form unless they say otherwise. A vacancy lies at that O site of the perfect film which is left over when all O are matched to those by the least movement, so it can move while trapped electrons stay on some of the same metals. An ionised one often settles at another site, and its main level then includes that move. Annealing, which wasn't done, would let an ionised one find lower sites and the glass close up further about it, and so raise its levels. A formation energy has the Fermi level at the conduction edge, counts O from ½O₂ and H from ½H₂ at rest, and has Kumagai and Oba's correction for a charge's images. A level (q/q′) is the Fermi level at which those charges tie. Levels are counted from the same method's conduction edge in the perfect cell, with its atoms at rest, so a negative one is in the gap and a positive one in the band. A site that has no such form, as one that traps nothing, has no value. Two sites of a cell that give the same values, as where they lead to one form, count once. The methods share their sites, so they can agree on a difference that is only the sites' scatter, and the margin is only about one standard error of a difference. From each method's conduction edge, 29 levels lay on average 0.57 eV higher in r²SCAN than in the RPA with G₀W₀'s edge, and 0.40 higher in HSE06 (19 and 14% of G₀W₀'s gap). DD-PBE0's and HISS's differed from the RPA's by 2 and 5% of it (root mean squares), though their gaps are 17% wider. In a larger sample r²SCAN's offset from the RPA was about 60% greater in Ga₂O₃ than in In-rich films, and HSE06's 35% (from seven and eight levels), so both probably understate a fall in levels with Ga. Shallow forms may ionise in a larger cell, and are commonest in films with little Ga. We found no measured thermodynamic level or formation energy of this defect in an amorphous film, so those and their trends with composition are unchecked. In crystalline ZnO, each method makes the vacancy deep, with no stable +1 charge, as is observed. Its filled level's depth there was 32% (1.0 eV) less than its absorption peak's energy in HSE06, which misses our bar of 0.8 eV, and 9 to 11% less in DD-PBE0 and HISS. With no bar set, 53 neutral vacancies' filled levels in amorphous InGaZnO₄ were compared with the mean optical depths of states in two sorts of transistor, which were put down to vacancies only by comparison with DFT. On average HSE06's were 17 and 31% too shallow, DD-PBE0's 36 and 13% too deep, and HISS's within 15%. HSE06's gap of amorphous InGaZnO₄ is 21% under measured ones, and DD-PBE0's and HISS's are 8 to 9% over."}, {"for": ["In:Al = 2:1, in cells of 150 atoms, cooled at 30 K/ps"], "about": "Plane-wave PAW DFT, in periodic amorphous cells of 52 to 72 metal atoms that a learned potential quenched and r²SCAN relaxed. r²SCAN found the structures, and the hybrids are single points there. DD-PBE0 has 1/ε∞ of exact exchange, and HISS is a double range-separated hybrid. \"HSE06, relaxed\" is no single point, but has each structure converged again in HSE06. At each charge DFT relaxed starting structures about the site, and for a full shell that stayed there a learned potential proposed more. The lowest form at the site was taken, which needn't be the lowest in the cell. Where hops were searched, it then settled, step by step, into any lower minimum that it reaches with its electrons kept, either over less than 0.2 eV or, if that minimum is no hop away, by a way no higher than its lowest hop. Values are for the settled form unless they say otherwise. A vacancy lies at that O site of the perfect film which is left over when all O are matched to those by the least movement, so it can move while trapped electrons stay on some of the same metals. An ionised one often settles at another site, and its main level then includes that move. Annealing, which wasn't done, would let an ionised one find lower sites and the glass close up further about it, and so raise its levels. Where no other start held two electrons, some moved metals or an O by 1 to 3 Å to make room for them, and how fast such a form arises is unknown. A formation energy has the Fermi level at the conduction edge, counts O from ½O₂ and H from ½H₂ at rest, and has Kumagai and Oba's correction for a charge's images. A level (q/q′) is the Fermi level at which those charges tie. Levels are counted from the same method's conduction edge in the perfect cell, with its atoms at rest, so a negative one is in the gap and a positive one in the band. A site that has no such form, as one that traps nothing, has no value. Two sites of a cell that give the same values, as where they lead to one form, count once. The methods share their sites, so they can agree on a difference that is only the sites' scatter, and the margin is only about one standard error of a difference. A random sample of defects was repeated, across some tens of amorphous oxides of In or Sn with various other cations. From each method's conduction edge, 136 levels lay on average 0.53 eV higher in r²SCAN than in the RPA with G₀W₀'s edge, and 0.38 higher in HSE06 (20 and 14% of G₀W₀'s gap). DD-PBE0's and HISS's differed from the RPA's by 2 and 4% of it (root mean squares), though their gaps are 19 and 23% wider. None of those was a one-electron level, or that of a hydroxyl's own search. Shallow forms may ionise in a larger cell. Nothing that this method gives for defects in this film has been checked against measurements. Against six measured amorphous oxides with Sn or Mg, HSE06's gaps were on average 31% too narrow, and HISS's and DD-PBE0's 12 and 15% off (root mean squares). What follows is of the same method in oxides of In, Ga and Zn alone. We found no measured thermodynamic level or formation energy of this defect in an amorphous film, so those and their trends with composition are unchecked. In crystalline ZnO, each method makes the vacancy deep, with no stable +1 charge, as is observed. Its filled level's depth there was 32% (1.0 eV) less than its absorption peak's energy in HSE06, which misses our bar of 0.8 eV, and 9 to 11% less in DD-PBE0 and HISS. With no bar set, 53 neutral vacancies' filled levels in amorphous InGaZnO₄ were compared with the mean optical depths of states in two sorts of transistor, which were put down to vacancies only by comparison with DFT. On average HSE06's were 17 and 31% too shallow, DD-PBE0's 36 and 13% too deep, and HISS's within 15%. HSE06's gap of amorphous InGaZnO₄ is 21% under measured ones, and DD-PBE0's and HISS's are 8 to 9% over."}], "members": [{"member": "In:Zn = 2:1, in cells of 168 atoms, cooled at 30 K/ps", "note": "Over 21 of 32 sites, with a standard error of about 0.07. It leaves out the 9 at which r²SCAN traps nothing, which probably lowers it. At 1 of the film's sites the form at charge 0 lies over 1 eV above another trap that its search found, and such sites raise the mean. At 8 of those 21 sites it rests on a form that is shallow in r²SCAN, with a filled level over the conduction edge or within 0.3 eV of it, and half or more of such forms ionised in a larger cell.", "r²SCAN": 0.74, "HSE06": 0.58, "DD-PBE0": 0.29, "HISS": 0.31, "HSE06, relaxed": 0.54}, {"member": "In:Al = 2:1, in cells of 150 atoms, cooled at 30 K/ps", "note": "Over 10 of 12 sites, with a standard error of about 0.14. It leaves out the 2 at which r²SCAN traps nothing, and so is probably too deep for the film as a whole. At 3 of those 10 sites it rests on a form that is shallow in r²SCAN, with a filled level over the conduction edge or within 0.3 eV of it, and half or more of such forms ionised in a larger cell of an In–Ga–Zn oxide.", "r²SCAN": 0.38, "HSE06": 0.23, "DD-PBE0": -0.18, "HISS": -0.04, "HSE06, relaxed": 0.19}, {"member": "In:Ga = 2:1, in cells of 180 atoms, cooled at 10 K/ps", "note": "Over 25 of 32 sites, with a standard error of about 0.08. It leaves out the 3 at which r²SCAN traps nothing, which probably lowers it. At 1 of the film's sites the form at charge 0 lies over 1 eV above another trap that its search found, and such sites raise the mean. At 7 of those 25 sites it rests on a form that is shallow in r²SCAN, with a filled level over the conduction edge or within 0.3 eV of it, and half or more of such forms ionised in a larger cell.", "r²SCAN": 0.65, "HSE06": 0.5, "DD-PBE0": 0.17, "HISS": 0.23, "HSE06, relaxed": 0.46}], "agreement": {"margin": 0.19, "all methods": {"on_each_member's_sign": {"agree": 1, "disagree": 0, "too_close_to_tell": 2}, "on_each_pair's_order": {"agree": 2, "disagree": 0, "too_close_to_tell": 1}}, "HSE06 against r²SCAN": {"on_each_member's_sign": {"agree": 3, "disagree": 0}, "on_each_pair's_order": {"agree": 2, "disagree": 0, "too_close_to_tell": 1}, "mean_difference": -0.153, "mean_absolute_difference_as_percent_of_the_mean_size": 26.0, "mean_absolute_difference_in_changes_between_members_as_percent_of_their_mean_size": 2.8}, "DD-PBE0 against r²SCAN": {"on_each_member's_sign": {"agree": 1, "disagree": 0, "too_close_to_tell": 2}, "on_each_pair's_order": {"agree": 2, "disagree": 0, "too_close_to_tell": 1}, "mean_difference": -0.497, "mean_absolute_difference_as_percent_of_the_mean_size": 84.2, "mean_absolute_difference_in_changes_between_members_as_percent_of_their_mean_size": 30.6}, "HISS against r²SCAN": {"on_each_member's_sign": {"agree": 2, "disagree": 0, "too_close_to_tell": 1}, "on_each_pair's_order": {"agree": 2, "disagree": 0, "too_close_to_tell": 1}, "mean_difference": -0.423, "mean_absolute_difference_as_percent_of_the_mean_size": 71.8, "mean_absolute_difference_in_changes_between_members_as_percent_of_their_mean_size": 2.8}, "HSE06, relaxed against r²SCAN": {"on_each_member's_sign": {"agree": 2, "disagree": 0, "too_close_to_tell": 1}, "on_each_pair's_order": {"agree": 2, "disagree": 0, "too_close_to_tell": 1}, "mean_difference": -0.193, "mean_absolute_difference_as_percent_of_the_mean_size": 32.8, "mean_absolute_difference_in_changes_between_members_as_percent_of_their_mean_size": 2.8}}}, {"quantity": "the mean over sites of the level (+2/0) from the conduction edge once each charge has made the most downhill of its lowest few hops, if any, in eV", "methods_and_checks": [{"for": ["In:Zn = 2:1, in cells of 168 atoms, cooled at 30 K/ps", "In:Ga = 2:1, in cells of 180 atoms, cooled at 10 K/ps"], "about": "Plane-wave PAW DFT, in periodic amorphous cells of about 72 metal atoms that a learned potential quenched and r²SCAN relaxed. r²SCAN found the structures, and the hybrids are single points there. DD-PBE0 has 1/ε∞ of exact exchange, and HISS is a double range-separated hybrid. \"HSE06, relaxed\" is no single point, but has each structure converged again in HSE06. At each charge DFT relaxed starting structures about the site, and for a full shell that stayed there a learned potential proposed more. The lowest form at the site was taken, which needn't be the lowest in the cell. Where hops were searched, it then settled, step by step, into any lower minimum that it reaches with its electrons kept, either over less than 0.2 eV or, if that minimum is no hop away, by a way no higher than its lowest hop. Values are for the settled form unless they say otherwise. A vacancy lies at that O site of the perfect film which is left over when all O are matched to those by the least movement, so it can move while trapped electrons stay on some of the same metals. An ionised one often settles at another site, and its main level then includes that move. Annealing, which wasn't done, would let an ionised one find lower sites and the glass close up further about it, and so raise its levels. A formation energy has the Fermi level at the conduction edge, counts O from ½O₂ and H from ½H₂ at rest, and has Kumagai and Oba's correction for a charge's images. A level (q/q′) is the Fermi level at which those charges tie. Levels are counted from the same method's conduction edge in the perfect cell, with its atoms at rest, so a negative one is in the gap and a positive one in the band. A site that has no such form, as one that traps nothing, has no value. Two sites of a cell that give the same values, as where they lead to one form, count once. The methods share their sites, so they can agree on a difference that is only the sites' scatter, and the margin is only about one standard error of a difference. From each method's conduction edge, 29 levels lay on average 0.57 eV higher in r²SCAN than in the RPA with G₀W₀'s edge, and 0.40 higher in HSE06 (19 and 14% of G₀W₀'s gap). DD-PBE0's and HISS's differed from the RPA's by 2 and 5% of it (root mean squares), though their gaps are 17% wider. In a larger sample r²SCAN's offset from the RPA was about 60% greater in Ga₂O₃ than in In-rich films, and HSE06's 35% (from seven and eight levels), so both probably understate a fall in levels with Ga. Shallow forms may ionise in a larger cell, and are commonest in films with little Ga. We found no measured thermodynamic level or formation energy of this defect in an amorphous film, so those and their trends with composition are unchecked. In crystalline ZnO, each method makes the vacancy deep, with no stable +1 charge, as is observed. Its filled level's depth there was 32% (1.0 eV) less than its absorption peak's energy in HSE06, which misses our bar of 0.8 eV, and 9 to 11% less in DD-PBE0 and HISS. With no bar set, 53 neutral vacancies' filled levels in amorphous InGaZnO₄ were compared with the mean optical depths of states in two sorts of transistor, which were put down to vacancies only by comparison with DFT. On average HSE06's were 17 and 31% too shallow, DD-PBE0's 36 and 13% too deep, and HISS's within 15%. HSE06's gap of amorphous InGaZnO₄ is 21% under measured ones, and DD-PBE0's and HISS's are 8 to 9% over."}, {"for": ["In:Al = 2:1, in cells of 150 atoms, cooled at 30 K/ps"], "about": "Plane-wave PAW DFT, in periodic amorphous cells of 52 to 72 metal atoms that a learned potential quenched and r²SCAN relaxed. r²SCAN found the structures, and the hybrids are single points there. DD-PBE0 has 1/ε∞ of exact exchange, and HISS is a double range-separated hybrid. \"HSE06, relaxed\" is no single point, but has each structure converged again in HSE06. At each charge DFT relaxed starting structures about the site, and for a full shell that stayed there a learned potential proposed more. The lowest form at the site was taken, which needn't be the lowest in the cell. Where hops were searched, it then settled, step by step, into any lower minimum that it reaches with its electrons kept, either over less than 0.2 eV or, if that minimum is no hop away, by a way no higher than its lowest hop. Values are for the settled form unless they say otherwise. A vacancy lies at that O site of the perfect film which is left over when all O are matched to those by the least movement, so it can move while trapped electrons stay on some of the same metals. An ionised one often settles at another site, and its main level then includes that move. Annealing, which wasn't done, would let an ionised one find lower sites and the glass close up further about it, and so raise its levels. Where no other start held two electrons, some moved metals or an O by 1 to 3 Å to make room for them, and how fast such a form arises is unknown. A formation energy has the Fermi level at the conduction edge, counts O from ½O₂ and H from ½H₂ at rest, and has Kumagai and Oba's correction for a charge's images. A level (q/q′) is the Fermi level at which those charges tie. Levels are counted from the same method's conduction edge in the perfect cell, with its atoms at rest, so a negative one is in the gap and a positive one in the band. A site that has no such form, as one that traps nothing, has no value. Two sites of a cell that give the same values, as where they lead to one form, count once. The methods share their sites, so they can agree on a difference that is only the sites' scatter, and the margin is only about one standard error of a difference. A random sample of defects was repeated, across some tens of amorphous oxides of In or Sn with various other cations. From each method's conduction edge, 136 levels lay on average 0.53 eV higher in r²SCAN than in the RPA with G₀W₀'s edge, and 0.38 higher in HSE06 (20 and 14% of G₀W₀'s gap). DD-PBE0's and HISS's differed from the RPA's by 2 and 4% of it (root mean squares), though their gaps are 19 and 23% wider. None of those was a one-electron level, or that of a hydroxyl's own search. Shallow forms may ionise in a larger cell. Nothing that this method gives for defects in this film has been checked against measurements. Against six measured amorphous oxides with Sn or Mg, HSE06's gaps were on average 31% too narrow, and HISS's and DD-PBE0's 12 and 15% off (root mean squares). What follows is of the same method in oxides of In, Ga and Zn alone. We found no measured thermodynamic level or formation energy of this defect in an amorphous film, so those and their trends with composition are unchecked. In crystalline ZnO, each method makes the vacancy deep, with no stable +1 charge, as is observed. Its filled level's depth there was 32% (1.0 eV) less than its absorption peak's energy in HSE06, which misses our bar of 0.8 eV, and 9 to 11% less in DD-PBE0 and HISS. With no bar set, 53 neutral vacancies' filled levels in amorphous InGaZnO₄ were compared with the mean optical depths of states in two sorts of transistor, which were put down to vacancies only by comparison with DFT. On average HSE06's were 17 and 31% too shallow, DD-PBE0's 36 and 13% too deep, and HISS's within 15%. HSE06's gap of amorphous InGaZnO₄ is 21% under measured ones, and DD-PBE0's and HISS's are 8 to 9% over."}], "members": [{"member": "In:Zn = 2:1, in cells of 168 atoms, cooled at 30 K/ps", "note": "Over 20 of 32 sites, with a standard error of about 0.06. It leaves out the 9 at which r²SCAN traps nothing, which probably lowers it. At 1 of the film's sites the form at charge 0 lies over 1 eV above another trap that its search found, and such sites raise the mean. At 7 of those 20 sites it rests on a form that is shallow in r²SCAN, with a filled level over the conduction edge or within 0.3 eV of it, and half or more of such forms ionised in a larger cell.", "r²SCAN": 0.86, "HSE06": 0.72, "DD-PBE0": 0.43, "HISS": 0.46, "HSE06, relaxed": 0.67}, {"member": "In:Al = 2:1, in cells of 150 atoms, cooled at 30 K/ps", "note": "Over 10 of 12 sites, with a standard error of about 0.07. It leaves out the 2 at which r²SCAN traps nothing, and so is probably too deep for the film as a whole. At 3 of those 10 sites it rests on a form that is shallow in r²SCAN, with a filled level over the conduction edge or within 0.3 eV of it, and half or more of such forms ionised in a larger cell of an In–Ga–Zn oxide.", "r²SCAN": 0.46, "HSE06": 0.3, "DD-PBE0": -0.12, "HISS": 0.03, "HSE06, relaxed": 0.26}, {"member": "In:Ga = 2:1, in cells of 180 atoms, cooled at 10 K/ps", "note": "Over 24 of 32 sites, with a standard error of about 0.06. It leaves out the 3 at which r²SCAN traps nothing, which probably lowers it. At 1 of the film's sites the form at charge 0 lies over 1 eV above another trap that its search found, and such sites raise the mean. At 7 of those 24 sites it rests on a form that is shallow in r²SCAN, with a filled level over the conduction edge or within 0.3 eV of it, and half or more of such forms ionised in a larger cell.", "r²SCAN": 0.79, "HSE06": 0.64, "DD-PBE0": 0.31, "HISS": 0.36, "HSE06, relaxed": 0.6}], "agreement": {"margin": 0.1, "all methods": {"on_each_member's_sign": {"agree": 2, "disagree": 1}, "on_each_pair's_order": {"agree": 2, "disagree": 0, "too_close_to_tell": 1}}, "HSE06 against r²SCAN": {"on_each_member's_sign": {"agree": 3, "disagree": 0}, "on_each_pair's_order": {"agree": 2, "disagree": 0, "too_close_to_tell": 1}, "mean_difference": -0.15, "mean_absolute_difference_as_percent_of_the_mean_size": 21.3, "mean_absolute_difference_in_changes_between_members_as_percent_of_their_mean_size": 5.0}, "DD-PBE0 against r²SCAN": {"on_each_member's_sign": {"agree": 2, "disagree": 1}, "on_each_pair's_order": {"agree": 2, "disagree": 0, "too_close_to_tell": 1}, "mean_difference": -0.497, "mean_absolute_difference_as_percent_of_the_mean_size": 70.6, "mean_absolute_difference_in_changes_between_members_as_percent_of_their_mean_size": 37.5}, "HISS against r²SCAN": {"on_each_member's_sign": {"agree": 2, "disagree": 0, "too_close_to_tell": 1}, "on_each_pair's_order": {"agree": 2, "disagree": 0, "too_close_to_tell": 1}, "mean_difference": -0.42, "mean_absolute_difference_as_percent_of_the_mean_size": 59.7, "mean_absolute_difference_in_changes_between_members_as_percent_of_their_mean_size": 7.5}, "HSE06, relaxed against r²SCAN": {"on_each_member's_sign": {"agree": 3, "disagree": 0}, "on_each_pair's_order": {"agree": 2, "disagree": 0, "too_close_to_tell": 1}, "mean_difference": -0.193, "mean_absolute_difference_as_percent_of_the_mean_size": 27.5, "mean_absolute_difference_in_changes_between_members_as_percent_of_their_mean_size": 2.5}}}, {"quantity": "the mean over sites of the level (+2/0) from the conduction edge with both charges at the chosen site, before any settling elsewhere, in eV", "methods_and_checks": [{"for": ["In:Zn = 2:1, in cells of 168 atoms, cooled at 30 K/ps", "In:Ga = 2:1, in cells of 180 atoms, cooled at 10 K/ps"], "about": "Plane-wave PAW DFT, in periodic amorphous cells of about 72 metal atoms that a learned potential quenched and r²SCAN relaxed. r²SCAN found the structures, and the hybrids are single points there. DD-PBE0 has 1/ε∞ of exact exchange, and HISS is a double range-separated hybrid. \"HSE06, relaxed\" is no single point, but has each structure converged again in HSE06. At each charge DFT relaxed starting structures about the site, and for a full shell that stayed there a learned potential proposed more. The lowest form at the site was taken, which needn't be the lowest in the cell. Where hops were searched, it then settled, step by step, into any lower minimum that it reaches with its electrons kept, either over less than 0.2 eV or, if that minimum is no hop away, by a way no higher than its lowest hop. Values are for the settled form unless they say otherwise. A vacancy lies at that O site of the perfect film which is left over when all O are matched to those by the least movement, so it can move while trapped electrons stay on some of the same metals. An ionised one often settles at another site, and its main level then includes that move. Annealing, which wasn't done, would let an ionised one find lower sites and the glass close up further about it, and so raise its levels. A formation energy has the Fermi level at the conduction edge, counts O from ½O₂ and H from ½H₂ at rest, and has Kumagai and Oba's correction for a charge's images. A level (q/q′) is the Fermi level at which those charges tie. Levels are counted from the same method's conduction edge in the perfect cell, with its atoms at rest, so a negative one is in the gap and a positive one in the band. A site that has no such form, as one that traps nothing, has no value. Two sites of a cell that give the same values, as where they lead to one form, count once. The methods share their sites, so they can agree on a difference that is only the sites' scatter, and the margin is only about one standard error of a difference. From each method's conduction edge, 29 levels lay on average 0.57 eV higher in r²SCAN than in the RPA with G₀W₀'s edge, and 0.40 higher in HSE06 (19 and 14% of G₀W₀'s gap). DD-PBE0's and HISS's differed from the RPA's by 2 and 5% of it (root mean squares), though their gaps are 17% wider. In a larger sample r²SCAN's offset from the RPA was about 60% greater in Ga₂O₃ than in In-rich films, and HSE06's 35% (from seven and eight levels), so both probably understate a fall in levels with Ga. Shallow forms may ionise in a larger cell, and are commonest in films with little Ga. We found no measured thermodynamic level or formation energy of this defect in an amorphous film, so those and their trends with composition are unchecked. In crystalline ZnO, each method makes the vacancy deep, with no stable +1 charge, as is observed. Its filled level's depth there was 32% (1.0 eV) less than its absorption peak's energy in HSE06, which misses our bar of 0.8 eV, and 9 to 11% less in DD-PBE0 and HISS. With no bar set, 53 neutral vacancies' filled levels in amorphous InGaZnO₄ were compared with the mean optical depths of states in two sorts of transistor, which were put down to vacancies only by comparison with DFT. On average HSE06's were 17 and 31% too shallow, DD-PBE0's 36 and 13% too deep, and HISS's within 15%. HSE06's gap of amorphous InGaZnO₄ is 21% under measured ones, and DD-PBE0's and HISS's are 8 to 9% over."}, {"for": ["In:Al = 2:1, in cells of 150 atoms, cooled at 30 K/ps"], "about": "Plane-wave PAW DFT, in periodic amorphous cells of 52 to 72 metal atoms that a learned potential quenched and r²SCAN relaxed. r²SCAN found the structures, and the hybrids are single points there. DD-PBE0 has 1/ε∞ of exact exchange, and HISS is a double range-separated hybrid. \"HSE06, relaxed\" is no single point, but has each structure converged again in HSE06. At each charge DFT relaxed starting structures about the site, and for a full shell that stayed there a learned potential proposed more. The lowest form at the site was taken, which needn't be the lowest in the cell. Where hops were searched, it then settled, step by step, into any lower minimum that it reaches with its electrons kept, either over less than 0.2 eV or, if that minimum is no hop away, by a way no higher than its lowest hop. Values are for the settled form unless they say otherwise. A vacancy lies at that O site of the perfect film which is left over when all O are matched to those by the least movement, so it can move while trapped electrons stay on some of the same metals. An ionised one often settles at another site, and its main level then includes that move. Annealing, which wasn't done, would let an ionised one find lower sites and the glass close up further about it, and so raise its levels. Where no other start held two electrons, some moved metals or an O by 1 to 3 Å to make room for them, and how fast such a form arises is unknown. A formation energy has the Fermi level at the conduction edge, counts O from ½O₂ and H from ½H₂ at rest, and has Kumagai and Oba's correction for a charge's images. A level (q/q′) is the Fermi level at which those charges tie. Levels are counted from the same method's conduction edge in the perfect cell, with its atoms at rest, so a negative one is in the gap and a positive one in the band. A site that has no such form, as one that traps nothing, has no value. Two sites of a cell that give the same values, as where they lead to one form, count once. The methods share their sites, so they can agree on a difference that is only the sites' scatter, and the margin is only about one standard error of a difference. A random sample of defects was repeated, across some tens of amorphous oxides of In or Sn with various other cations. From each method's conduction edge, 136 levels lay on average 0.53 eV higher in r²SCAN than in the RPA with G₀W₀'s edge, and 0.38 higher in HSE06 (20 and 14% of G₀W₀'s gap). DD-PBE0's and HISS's differed from the RPA's by 2 and 4% of it (root mean squares), though their gaps are 19 and 23% wider. None of those was a one-electron level, or that of a hydroxyl's own search. Shallow forms may ionise in a larger cell. Nothing that this method gives for defects in this film has been checked against measurements. Against six measured amorphous oxides with Sn or Mg, HSE06's gaps were on average 31% too narrow, and HISS's and DD-PBE0's 12 and 15% off (root mean squares). What follows is of the same method in oxides of In, Ga and Zn alone. We found no measured thermodynamic level or formation energy of this defect in an amorphous film, so those and their trends with composition are unchecked. In crystalline ZnO, each method makes the vacancy deep, with no stable +1 charge, as is observed. Its filled level's depth there was 32% (1.0 eV) less than its absorption peak's energy in HSE06, which misses our bar of 0.8 eV, and 9 to 11% less in DD-PBE0 and HISS. With no bar set, 53 neutral vacancies' filled levels in amorphous InGaZnO₄ were compared with the mean optical depths of states in two sorts of transistor, which were put down to vacancies only by comparison with DFT. On average HSE06's were 17 and 31% too shallow, DD-PBE0's 36 and 13% too deep, and HISS's within 15%. HSE06's gap of amorphous InGaZnO₄ is 21% under measured ones, and DD-PBE0's and HISS's are 8 to 9% over."}], "members": [{"member": "In:Zn = 2:1, in cells of 168 atoms, cooled at 30 K/ps", "note": "Over 19 of 32 sites, with a standard error of about 0.09. It leaves out the 9 at which r²SCAN traps nothing, which probably lowers it. At 1 of the film's sites the form at charge 0 lies over 1 eV above another trap that its search found, and such sites raise the mean. At 7 of those 19 sites it rests on a form that is shallow in r²SCAN, with a filled level over the conduction edge or within 0.3 eV of it, and half or more of such forms ionised in a larger cell.", "r²SCAN": 0.53, "HSE06": 0.35, "DD-PBE0": 0.07, "HISS": 0.05, "HSE06, relaxed": 0.31}, {"member": "In:Al = 2:1, in cells of 150 atoms, cooled at 30 K/ps", "note": "Over 10 of 12 sites, with a standard error of about 0.09. It leaves out the 2 at which r²SCAN traps nothing, and so is probably too deep for the film as a whole. At 3 of those 10 sites it rests on a form that is shallow in r²SCAN, with a filled level over the conduction edge or within 0.3 eV of it, and half or more of such forms ionised in a larger cell of an In–Ga–Zn oxide.", "r²SCAN": 0.03, "HSE06": -0.12, "DD-PBE0": -0.54, "HISS": -0.4, "HSE06, relaxed": -0.15}, {"member": "In:Ga = 2:1, in cells of 180 atoms, cooled at 10 K/ps", "note": "Over 29 of 32 sites, with a standard error of about 0.06. It leaves out the 3 at which r²SCAN traps nothing, which probably lowers it. At 1 of the film's sites the form at charge 0 lies over 1 eV above another trap that its search found, and such sites raise the mean. At 8 of those 29 sites it rests on a form that is shallow in r²SCAN, with a filled level over the conduction edge or within 0.3 eV of it, and half or more of such forms ionised in a larger cell.", "r²SCAN": 0.41, "HSE06": 0.25, "DD-PBE0": -0.08, "HISS": -0.05}], "agreement": {"margin": 0.12, "all methods": {"on_each_member's_sign": {"agree": 0, "disagree": 0, "too_close_to_tell": 3}, "on_each_pair's_order": {"agree": 2, "disagree": 0, "too_close_to_tell": 1}}, "HSE06 against r²SCAN": {"on_each_member's_sign": {"agree": 2, "disagree": 0, "too_close_to_tell": 1}, "on_each_pair's_order": {"agree": 2, "disagree": 0, "too_close_to_tell": 1}, "mean_difference": -0.163, "mean_absolute_difference_as_percent_of_the_mean_size": 50.5, "mean_absolute_difference_in_changes_between_members_as_percent_of_their_mean_size": 6.0}, "DD-PBE0 against r²SCAN": {"on_each_member's_sign": {"agree": 0, "disagree": 0, "too_close_to_tell": 3}, "on_each_pair's_order": {"agree": 2, "disagree": 0, "too_close_to_tell": 1}, "mean_difference": -0.507, "mean_absolute_difference_as_percent_of_the_mean_size": 156.7, "mean_absolute_difference_in_changes_between_members_as_percent_of_their_mean_size": 22.0}, "HISS against r²SCAN": {"on_each_member's_sign": {"agree": 0, "disagree": 0, "too_close_to_tell": 3}, "on_each_pair's_order": {"agree": 2, "disagree": 0, "too_close_to_tell": 1}, "mean_difference": -0.457, "mean_absolute_difference_as_percent_of_the_mean_size": 141.2, "mean_absolute_difference_in_changes_between_members_as_percent_of_their_mean_size": 10.0}, "HSE06, relaxed against r²SCAN": {"on_each_member's_sign": {"agree": 1, "disagree": 0, "too_close_to_tell": 1}, "on_each_pair's_order": {"agree": 1, "disagree": 0}, "mean_difference": -0.2, "mean_absolute_difference_as_percent_of_the_mean_size": 71.4, "mean_absolute_difference_in_changes_between_members_as_percent_of_their_mean_size": 8.0}}}, {"quantity": "the mean over sites of the formation energy at charge +2, in eV", "methods_and_checks": [{"for": ["In:Zn = 2:1, in cells of 168 atoms, cooled at 30 K/ps", "In:Ga = 2:1, in cells of 180 atoms, cooled at 10 K/ps"], "about": "Plane-wave PAW DFT, in periodic amorphous cells of about 72 metal atoms that a learned potential quenched and r²SCAN relaxed. r²SCAN found the structures, and the hybrids are single points there. DD-PBE0 has 1/ε∞ of exact exchange, and HISS is a double range-separated hybrid. \"HSE06, relaxed\" is no single point, but has each structure converged again in HSE06. At each charge DFT relaxed starting structures about the site, and for a full shell that stayed there a learned potential proposed more. The lowest form at the site was taken, which needn't be the lowest in the cell. Where hops were searched, it then settled, step by step, into any lower minimum that it reaches with its electrons kept, either over less than 0.2 eV or, if that minimum is no hop away, by a way no higher than its lowest hop. Values are for the settled form unless they say otherwise. A vacancy lies at that O site of the perfect film which is left over when all O are matched to those by the least movement, so it can move while trapped electrons stay on some of the same metals. An ionised one often settles at another site, and its main level then includes that move. Annealing, which wasn't done, would let an ionised one find lower sites and the glass close up further about it, and so raise its levels. A formation energy has the Fermi level at the conduction edge, counts O from ½O₂ and H from ½H₂ at rest, and has Kumagai and Oba's correction for a charge's images. A level (q/q′) is the Fermi level at which those charges tie. Levels are counted from the same method's conduction edge in the perfect cell, with its atoms at rest, so a negative one is in the gap and a positive one in the band. A site that has no such form, as one that traps nothing, has no value. Two sites of a cell that give the same values, as where they lead to one form, count once. The methods share their sites, so they can agree on a difference that is only the sites' scatter, and the margin is only about one standard error of a difference. From each method's conduction edge, 29 levels lay on average 0.57 eV higher in r²SCAN than in the RPA with G₀W₀'s edge, and 0.40 higher in HSE06 (19 and 14% of G₀W₀'s gap). DD-PBE0's and HISS's differed from the RPA's by 2 and 5% of it (root mean squares), though their gaps are 17% wider. In a larger sample r²SCAN's offset from the RPA was about 60% greater in Ga₂O₃ than in In-rich films, and HSE06's 35% (from seven and eight levels), so both probably understate a fall in levels with Ga. Shallow forms may ionise in a larger cell, and are commonest in films with little Ga. We found no measured thermodynamic level or formation energy of this defect in an amorphous film, so those and their trends with composition are unchecked. In crystalline ZnO, each method makes the vacancy deep, with no stable +1 charge, as is observed. Its filled level's depth there was 32% (1.0 eV) less than its absorption peak's energy in HSE06, which misses our bar of 0.8 eV, and 9 to 11% less in DD-PBE0 and HISS. With no bar set, 53 neutral vacancies' filled levels in amorphous InGaZnO₄ were compared with the mean optical depths of states in two sorts of transistor, which were put down to vacancies only by comparison with DFT. On average HSE06's were 17 and 31% too shallow, DD-PBE0's 36 and 13% too deep, and HISS's within 15%. HSE06's gap of amorphous InGaZnO₄ is 21% under measured ones, and DD-PBE0's and HISS's are 8 to 9% over."}, {"for": ["In:Al = 2:1, in cells of 150 atoms, cooled at 30 K/ps"], "about": "Plane-wave PAW DFT, in periodic amorphous cells of 52 to 72 metal atoms that a learned potential quenched and r²SCAN relaxed. r²SCAN found the structures, and the hybrids are single points there. DD-PBE0 has 1/ε∞ of exact exchange, and HISS is a double range-separated hybrid. \"HSE06, relaxed\" is no single point, but has each structure converged again in HSE06. At each charge DFT relaxed starting structures about the site, and for a full shell that stayed there a learned potential proposed more. The lowest form at the site was taken, which needn't be the lowest in the cell. Where hops were searched, it then settled, step by step, into any lower minimum that it reaches with its electrons kept, either over less than 0.2 eV or, if that minimum is no hop away, by a way no higher than its lowest hop. Values are for the settled form unless they say otherwise. A vacancy lies at that O site of the perfect film which is left over when all O are matched to those by the least movement, so it can move while trapped electrons stay on some of the same metals. An ionised one often settles at another site, and its main level then includes that move. Annealing, which wasn't done, would let an ionised one find lower sites and the glass close up further about it, and so raise its levels. Where no other start held two electrons, some moved metals or an O by 1 to 3 Å to make room for them, and how fast such a form arises is unknown. A formation energy has the Fermi level at the conduction edge, counts O from ½O₂ and H from ½H₂ at rest, and has Kumagai and Oba's correction for a charge's images. A level (q/q′) is the Fermi level at which those charges tie. Levels are counted from the same method's conduction edge in the perfect cell, with its atoms at rest, so a negative one is in the gap and a positive one in the band. A site that has no such form, as one that traps nothing, has no value. Two sites of a cell that give the same values, as where they lead to one form, count once. The methods share their sites, so they can agree on a difference that is only the sites' scatter, and the margin is only about one standard error of a difference. A random sample of defects was repeated, across some tens of amorphous oxides of In or Sn with various other cations. From each method's conduction edge, 136 levels lay on average 0.53 eV higher in r²SCAN than in the RPA with G₀W₀'s edge, and 0.38 higher in HSE06 (20 and 14% of G₀W₀'s gap). DD-PBE0's and HISS's differed from the RPA's by 2 and 4% of it (root mean squares), though their gaps are 19 and 23% wider. None of those was a one-electron level, or that of a hydroxyl's own search. Shallow forms may ionise in a larger cell. Nothing that this method gives for defects in this film has been checked against measurements. Against six measured amorphous oxides with Sn or Mg, HSE06's gaps were on average 31% too narrow, and HISS's and DD-PBE0's 12 and 15% off (root mean squares). What follows is of the same method in oxides of In, Ga and Zn alone. We found no measured thermodynamic level or formation energy of this defect in an amorphous film, so those and their trends with composition are unchecked. In crystalline ZnO, each method makes the vacancy deep, with no stable +1 charge, as is observed. Its filled level's depth there was 32% (1.0 eV) less than its absorption peak's energy in HSE06, which misses our bar of 0.8 eV, and 9 to 11% less in DD-PBE0 and HISS. With no bar set, 53 neutral vacancies' filled levels in amorphous InGaZnO₄ were compared with the mean optical depths of states in two sorts of transistor, which were put down to vacancies only by comparison with DFT. On average HSE06's were 17 and 31% too shallow, DD-PBE0's 36 and 13% too deep, and HISS's within 15%. HSE06's gap of amorphous InGaZnO₄ is 21% under measured ones, and DD-PBE0's and HISS's are 8 to 9% over."}], "members": [{"member": "In:Zn = 2:1, in cells of 168 atoms, cooled at 30 K/ps", "note": "Over 31 of 32 sites, with a standard error of about 0.08.", "r²SCAN": 1.8, "HSE06": 1.9, "DD-PBE0": 2.49, "HISS": 2.9, "HSE06, relaxed": 1.98}, {"member": "In:Al = 2:1, in cells of 150 atoms, cooled at 30 K/ps", "note": "Over 12 of 12 sites, with a standard error of about 0.20.", "r²SCAN": 3.04, "HSE06": 3.11, "DD-PBE0": 4.02, "HISS": 4.13, "HSE06, relaxed": 3.18}, {"member": "In:Ga = 2:1, in cells of 180 atoms, cooled at 10 K/ps", "note": "Over 30 of 32 sites, with a standard error of about 0.14.", "r²SCAN": 2.32, "HSE06": 2.41, "DD-PBE0": 3.1, "HISS": 3.43, "HSE06, relaxed": 2.49}], "agreement": {"margin": 0.28, "all methods": {"on_each_member's_sign": {"agree": 3, "disagree": 0}, "on_each_pair's_order": {"agree": 3, "disagree": 0}}, "HSE06 against r²SCAN": {"on_each_member's_sign": {"agree": 3, "disagree": 0}, "on_each_pair's_order": {"agree": 3, "disagree": 0}, "mean_difference": 0.0867, "mean_absolute_difference_as_percent_of_the_mean_size": 3.6, "mean_absolute_difference_in_changes_between_members_as_percent_of_their_mean_size": 2.4}, "DD-PBE0 against r²SCAN": {"on_each_member's_sign": {"agree": 3, "disagree": 0}, "on_each_pair's_order": {"agree": 3, "disagree": 0}, "mean_difference": 0.817, "mean_absolute_difference_as_percent_of_the_mean_size": 34.2, "mean_absolute_difference_in_changes_between_members_as_percent_of_their_mean_size": 23.4}, "HISS against r²SCAN": {"on_each_member's_sign": {"agree": 3, "disagree": 0}, "on_each_pair's_order": {"agree": 3, "disagree": 0}, "mean_difference": 1.1, "mean_absolute_difference_as_percent_of_the_mean_size": 46.1, "mean_absolute_difference_in_changes_between_members_as_percent_of_their_mean_size": 1.6}, "HSE06, relaxed against r²SCAN": {"on_each_member's_sign": {"agree": 3, "disagree": 0}, "on_each_pair's_order": {"agree": 3, "disagree": 0}, "mean_difference": 0.163, "mean_absolute_difference_as_percent_of_the_mean_size": 6.8, "mean_absolute_difference_in_changes_between_members_as_percent_of_their_mean_size": 3.2}}}, {"quantity": "the mean over sites of the formation energy at charge 0, in eV", "methods_and_checks": [{"for": ["In:Zn = 2:1, in cells of 168 atoms, cooled at 30 K/ps", "In:Ga = 2:1, in cells of 180 atoms, cooled at 10 K/ps"], "about": "Plane-wave PAW DFT, in periodic amorphous cells of about 72 metal atoms that a learned potential quenched and r²SCAN relaxed. r²SCAN found the structures, and the hybrids are single points there. DD-PBE0 has 1/ε∞ of exact exchange, and HISS is a double range-separated hybrid. \"HSE06, relaxed\" is no single point, but has each structure converged again in HSE06. At each charge DFT relaxed starting structures about the site, and for a full shell that stayed there a learned potential proposed more. The lowest form at the site was taken, which needn't be the lowest in the cell. Where hops were searched, it then settled, step by step, into any lower minimum that it reaches with its electrons kept, either over less than 0.2 eV or, if that minimum is no hop away, by a way no higher than its lowest hop. Values are for the settled form unless they say otherwise. A vacancy lies at that O site of the perfect film which is left over when all O are matched to those by the least movement, so it can move while trapped electrons stay on some of the same metals. An ionised one often settles at another site, and its main level then includes that move. Annealing, which wasn't done, would let an ionised one find lower sites and the glass close up further about it, and so raise its levels. A formation energy has the Fermi level at the conduction edge, counts O from ½O₂ and H from ½H₂ at rest, and has Kumagai and Oba's correction for a charge's images. A level (q/q′) is the Fermi level at which those charges tie. Levels are counted from the same method's conduction edge in the perfect cell, with its atoms at rest, so a negative one is in the gap and a positive one in the band. A site that has no such form, as one that traps nothing, has no value. Two sites of a cell that give the same values, as where they lead to one form, count once. The methods share their sites, so they can agree on a difference that is only the sites' scatter, and the margin is only about one standard error of a difference. From each method's conduction edge, 29 levels lay on average 0.57 eV higher in r²SCAN than in the RPA with G₀W₀'s edge, and 0.40 higher in HSE06 (19 and 14% of G₀W₀'s gap). DD-PBE0's and HISS's differed from the RPA's by 2 and 5% of it (root mean squares), though their gaps are 17% wider. In a larger sample r²SCAN's offset from the RPA was about 60% greater in Ga₂O₃ than in In-rich films, and HSE06's 35% (from seven and eight levels), so both probably understate a fall in levels with Ga. Shallow forms may ionise in a larger cell, and are commonest in films with little Ga. We found no measured thermodynamic level or formation energy of this defect in an amorphous film, so those and their trends with composition are unchecked. In crystalline ZnO, each method makes the vacancy deep, with no stable +1 charge, as is observed. Its filled level's depth there was 32% (1.0 eV) less than its absorption peak's energy in HSE06, which misses our bar of 0.8 eV, and 9 to 11% less in DD-PBE0 and HISS. With no bar set, 53 neutral vacancies' filled levels in amorphous InGaZnO₄ were compared with the mean optical depths of states in two sorts of transistor, which were put down to vacancies only by comparison with DFT. On average HSE06's were 17 and 31% too shallow, DD-PBE0's 36 and 13% too deep, and HISS's within 15%. HSE06's gap of amorphous InGaZnO₄ is 21% under measured ones, and DD-PBE0's and HISS's are 8 to 9% over."}, {"for": ["In:Al = 2:1, in cells of 150 atoms, cooled at 30 K/ps"], "about": "Plane-wave PAW DFT, in periodic amorphous cells of 52 to 72 metal atoms that a learned potential quenched and r²SCAN relaxed. r²SCAN found the structures, and the hybrids are single points there. DD-PBE0 has 1/ε∞ of exact exchange, and HISS is a double range-separated hybrid. \"HSE06, relaxed\" is no single point, but has each structure converged again in HSE06. At each charge DFT relaxed starting structures about the site, and for a full shell that stayed there a learned potential proposed more. The lowest form at the site was taken, which needn't be the lowest in the cell. Where hops were searched, it then settled, step by step, into any lower minimum that it reaches with its electrons kept, either over less than 0.2 eV or, if that minimum is no hop away, by a way no higher than its lowest hop. Values are for the settled form unless they say otherwise. A vacancy lies at that O site of the perfect film which is left over when all O are matched to those by the least movement, so it can move while trapped electrons stay on some of the same metals. An ionised one often settles at another site, and its main level then includes that move. Annealing, which wasn't done, would let an ionised one find lower sites and the glass close up further about it, and so raise its levels. Where no other start held two electrons, some moved metals or an O by 1 to 3 Å to make room for them, and how fast such a form arises is unknown. A formation energy has the Fermi level at the conduction edge, counts O from ½O₂ and H from ½H₂ at rest, and has Kumagai and Oba's correction for a charge's images. A level (q/q′) is the Fermi level at which those charges tie. Levels are counted from the same method's conduction edge in the perfect cell, with its atoms at rest, so a negative one is in the gap and a positive one in the band. A site that has no such form, as one that traps nothing, has no value. Two sites of a cell that give the same values, as where they lead to one form, count once. The methods share their sites, so they can agree on a difference that is only the sites' scatter, and the margin is only about one standard error of a difference. A random sample of defects was repeated, across some tens of amorphous oxides of In or Sn with various other cations. From each method's conduction edge, 136 levels lay on average 0.53 eV higher in r²SCAN than in the RPA with G₀W₀'s edge, and 0.38 higher in HSE06 (20 and 14% of G₀W₀'s gap). DD-PBE0's and HISS's differed from the RPA's by 2 and 4% of it (root mean squares), though their gaps are 19 and 23% wider. None of those was a one-electron level, or that of a hydroxyl's own search. Shallow forms may ionise in a larger cell. Nothing that this method gives for defects in this film has been checked against measurements. Against six measured amorphous oxides with Sn or Mg, HSE06's gaps were on average 31% too narrow, and HISS's and DD-PBE0's 12 and 15% off (root mean squares). What follows is of the same method in oxides of In, Ga and Zn alone. We found no measured thermodynamic level or formation energy of this defect in an amorphous film, so those and their trends with composition are unchecked. In crystalline ZnO, each method makes the vacancy deep, with no stable +1 charge, as is observed. Its filled level's depth there was 32% (1.0 eV) less than its absorption peak's energy in HSE06, which misses our bar of 0.8 eV, and 9 to 11% less in DD-PBE0 and HISS. With no bar set, 53 neutral vacancies' filled levels in amorphous InGaZnO₄ were compared with the mean optical depths of states in two sorts of transistor, which were put down to vacancies only by comparison with DFT. On average HSE06's were 17 and 31% too shallow, DD-PBE0's 36 and 13% too deep, and HISS's within 15%. HSE06's gap of amorphous InGaZnO₄ is 21% under measured ones, and DD-PBE0's and HISS's are 8 to 9% over."}], "members": [{"member": "In:Zn = 2:1, in cells of 168 atoms, cooled at 30 K/ps", "note": "Over 21 of 32 sites, with a standard error of about 0.09. At 1 of the film's sites the form at charge 0 lies over 1 eV above another trap that its search found, and such sites raise the mean. At 8 of those 21 sites it rests on a form that is shallow in r²SCAN, with a filled level over the conduction edge or within 0.3 eV of it, and half or more of such forms ionised in a larger cell.", "HSE06": 3.09, "DD-PBE0": 3.1, "HISS": 3.54, "HSE06, relaxed": 3.08}, {"member": "In:Al = 2:1, in cells of 150 atoms, cooled at 30 K/ps", "note": "Over 10 of 12 sites, with a standard error of about 0.18. At 3 of those 10 sites it rests on a form that is shallow in r²SCAN, with a filled level over the conduction edge or within 0.3 eV of it, and half or more of such forms ionised in a larger cell of an In–Ga–Zn oxide.", "r²SCAN": 3.9, "HSE06": 3.64, "DD-PBE0": 3.72, "HISS": 4.11, "HSE06, relaxed": 3.63}, {"member": "In:Ga = 2:1, in cells of 180 atoms, cooled at 10 K/ps", "note": "Over 27 of 32 sites, with a standard error of about 0.09. At 1 of the film's sites the form at charge 0 lies over 1 eV above another trap that its search found, and such sites raise the mean. At 7 of those 27 sites it rests on a form that is shallow in r²SCAN, with a filled level over the conduction edge or within 0.3 eV of it, and half or more of such forms ionised in a larger cell.", "r²SCAN": 3.72, "HSE06": 3.51, "DD-PBE0": 3.55, "HISS": 3.98, "HSE06, relaxed": 3.51}]}, {"quantity": "the mean over sites of the trapped electrons' Kohn–Sham level, where it's the highest filled one, at charge 0, from the conduction edge, in eV", "methods_and_checks": [{"for": ["In:Zn = 2:1, in cells of 168 atoms, cooled at 30 K/ps", "In:Ga = 2:1, in cells of 180 atoms, cooled at 10 K/ps"], "about": "Plane-wave PAW DFT, in periodic amorphous cells of about 72 metal atoms that a learned potential quenched and r²SCAN relaxed. r²SCAN found the structures, and the hybrids are single points there. DD-PBE0 has 1/ε∞ of exact exchange, and HISS is a double range-separated hybrid. \"HSE06, relaxed\" is no single point, but has each structure converged again in HSE06. At each charge DFT relaxed starting structures about the site, and for a full shell that stayed there a learned potential proposed more. The lowest form at the site was taken, which needn't be the lowest in the cell. Where hops were searched, it then settled, step by step, into any lower minimum that it reaches with its electrons kept, either over less than 0.2 eV or, if that minimum is no hop away, by a way no higher than its lowest hop. Values are for the settled form unless they say otherwise. A vacancy lies at that O site of the perfect film which is left over when all O are matched to those by the least movement, so it can move while trapped electrons stay on some of the same metals. An ionised one often settles at another site, and its main level then includes that move. Annealing, which wasn't done, would let an ionised one find lower sites and the glass close up further about it, and so raise its levels. A formation energy has the Fermi level at the conduction edge, counts O from ½O₂ and H from ½H₂ at rest, and has Kumagai and Oba's correction for a charge's images. A level (q/q′) is the Fermi level at which those charges tie. Levels are counted from the same method's conduction edge in the perfect cell, with its atoms at rest, so a negative one is in the gap and a positive one in the band. A site that has no such form, as one that traps nothing, has no value. Two sites of a cell that give the same values, as where they lead to one form, count once. The methods share their sites, so they can agree on a difference that is only the sites' scatter, and the margin is only about one standard error of a difference. From each method's conduction edge, 29 levels lay on average 0.57 eV higher in r²SCAN than in the RPA with G₀W₀'s edge, and 0.40 higher in HSE06 (19 and 14% of G₀W₀'s gap). DD-PBE0's and HISS's differed from the RPA's by 2 and 5% of it (root mean squares), though their gaps are 17% wider. In a larger sample r²SCAN's offset from the RPA was about 60% greater in Ga₂O₃ than in In-rich films, and HSE06's 35% (from seven and eight levels), so both probably understate a fall in levels with Ga. Shallow forms may ionise in a larger cell, and are commonest in films with little Ga. We found no measured thermodynamic level or formation energy of this defect in an amorphous film, so those and their trends with composition are unchecked. In crystalline ZnO, each method makes the vacancy deep, with no stable +1 charge, as is observed. Its filled level's depth there was 32% (1.0 eV) less than its absorption peak's energy in HSE06, which misses our bar of 0.8 eV, and 9 to 11% less in DD-PBE0 and HISS. With no bar set, 53 neutral vacancies' filled levels in amorphous InGaZnO₄ were compared with the mean optical depths of states in two sorts of transistor, which were put down to vacancies only by comparison with DFT. On average HSE06's were 17 and 31% too shallow, DD-PBE0's 36 and 13% too deep, and HISS's within 15%. HSE06's gap of amorphous InGaZnO₄ is 21% under measured ones, and DD-PBE0's and HISS's are 8 to 9% over."}, {"for": ["In:Al = 2:1, in cells of 150 atoms, cooled at 30 K/ps"], "about": "Plane-wave PAW DFT, in periodic amorphous cells of 52 to 72 metal atoms that a learned potential quenched and r²SCAN relaxed. r²SCAN found the structures, and the hybrids are single points there. DD-PBE0 has 1/ε∞ of exact exchange, and HISS is a double range-separated hybrid. \"HSE06, relaxed\" is no single point, but has each structure converged again in HSE06. At each charge DFT relaxed starting structures about the site, and for a full shell that stayed there a learned potential proposed more. The lowest form at the site was taken, which needn't be the lowest in the cell. Where hops were searched, it then settled, step by step, into any lower minimum that it reaches with its electrons kept, either over less than 0.2 eV or, if that minimum is no hop away, by a way no higher than its lowest hop. Values are for the settled form unless they say otherwise. A vacancy lies at that O site of the perfect film which is left over when all O are matched to those by the least movement, so it can move while trapped electrons stay on some of the same metals. An ionised one often settles at another site, and its main level then includes that move. Annealing, which wasn't done, would let an ionised one find lower sites and the glass close up further about it, and so raise its levels. Where no other start held two electrons, some moved metals or an O by 1 to 3 Å to make room for them, and how fast such a form arises is unknown. A formation energy has the Fermi level at the conduction edge, counts O from ½O₂ and H from ½H₂ at rest, and has Kumagai and Oba's correction for a charge's images. A level (q/q′) is the Fermi level at which those charges tie. Levels are counted from the same method's conduction edge in the perfect cell, with its atoms at rest, so a negative one is in the gap and a positive one in the band. A site that has no such form, as one that traps nothing, has no value. Two sites of a cell that give the same values, as where they lead to one form, count once. The methods share their sites, so they can agree on a difference that is only the sites' scatter, and the margin is only about one standard error of a difference. A random sample of defects was repeated, across some tens of amorphous oxides of In or Sn with various other cations. From each method's conduction edge, 136 levels lay on average 0.53 eV higher in r²SCAN than in the RPA with G₀W₀'s edge, and 0.38 higher in HSE06 (20 and 14% of G₀W₀'s gap). DD-PBE0's and HISS's differed from the RPA's by 2 and 4% of it (root mean squares), though their gaps are 19 and 23% wider. None of those was a one-electron level, or that of a hydroxyl's own search. Shallow forms may ionise in a larger cell. Nothing that this method gives for defects in this film has been checked against measurements. Against six measured amorphous oxides with Sn or Mg, HSE06's gaps were on average 31% too narrow, and HISS's and DD-PBE0's 12 and 15% off (root mean squares). What follows is of the same method in oxides of In, Ga and Zn alone. We found no measured thermodynamic level or formation energy of this defect in an amorphous film, so those and their trends with composition are unchecked. In crystalline ZnO, each method makes the vacancy deep, with no stable +1 charge, as is observed. Its filled level's depth there was 32% (1.0 eV) less than its absorption peak's energy in HSE06, which misses our bar of 0.8 eV, and 9 to 11% less in DD-PBE0 and HISS. With no bar set, 53 neutral vacancies' filled levels in amorphous InGaZnO₄ were compared with the mean optical depths of states in two sorts of transistor, which were put down to vacancies only by comparison with DFT. On average HSE06's were 17 and 31% too shallow, DD-PBE0's 36 and 13% too deep, and HISS's within 15%. HSE06's gap of amorphous InGaZnO₄ is 21% under measured ones, and DD-PBE0's and HISS's are 8 to 9% over."}], "members": [{"member": "In:Zn = 2:1, in cells of 168 atoms, cooled at 30 K/ps", "note": "Over 21 of 32 sites, with a standard error of about 0.07. It leaves out any site whose level is buried in the valence band in one of these methods, and so may be too shallow. At 8 of those 21 sites it rests on a form that is shallow in r²SCAN, with a filled level over the conduction edge or within 0.3 eV of it, and half or more of such forms ionised in a larger cell.", "r²SCAN": -0.32, "HSE06": -0.8, "DD-PBE0": -1.41, "HISS": -1.24, "HSE06, relaxed": -0.93}, {"member": "In:Al = 2:1, in cells of 150 atoms, cooled at 30 K/ps", "note": "Over 10 of 12 sites, with a standard error of about 0.12. It leaves out any site whose level is buried in the valence band in one of these methods, and so may be too shallow. At 3 of those 10 sites it rests on a form that is shallow in r²SCAN, with a filled level over the conduction edge or within 0.3 eV of it, and half or more of such forms ionised in a larger cell of an In–Ga–Zn oxide.", "r²SCAN": -0.58, "HSE06": -1.06, "DD-PBE0": -1.93, "HISS": -1.48, "HSE06, relaxed": -1.23}, {"member": "In:Ga = 2:1, in cells of 180 atoms, cooled at 10 K/ps", "note": "Over 27 of 32 sites, with a standard error of about 0.07. It leaves out any site whose level is buried in the valence band in one of these methods, and so may be too shallow. At 7 of those 27 sites it rests on a form that is shallow in r²SCAN, with a filled level over the conduction edge or within 0.3 eV of it, and half or more of such forms ionised in a larger cell.", "r²SCAN": -0.52, "HSE06": -1.02, "DD-PBE0": -1.73, "HISS": -1.51, "HSE06, relaxed": -1.16}], "agreement": {"margin": 0.17, "all methods": {"on_each_member's_sign": {"agree": 3, "disagree": 0}, "on_each_pair's_order": {"agree": 2, "disagree": 0, "too_close_to_tell": 1}}, "HSE06 against r²SCAN": {"on_each_member's_sign": {"agree": 3, "disagree": 0}, "on_each_pair's_order": {"agree": 2, "disagree": 0, "too_close_to_tell": 1}, "mean_difference": -0.487, "mean_absolute_difference_as_percent_of_the_mean_size": 102.8, "mean_absolute_difference_in_changes_between_members_as_percent_of_their_mean_size": 7.7}, "DD-PBE0 against r²SCAN": {"on_each_member's_sign": {"agree": 3, "disagree": 0}, "on_each_pair's_order": {"agree": 2, "disagree": 0, "too_close_to_tell": 1}, "mean_difference": -1.22, "mean_absolute_difference_as_percent_of_the_mean_size": 257.0, "mean_absolute_difference_in_changes_between_members_as_percent_of_their_mean_size": 100.0}, "HISS against r²SCAN": {"on_each_member's_sign": {"agree": 3, "disagree": 0}, "on_each_pair's_order": {"agree": 2, "disagree": 0, "too_close_to_tell": 1}, "mean_difference": -0.937, "mean_absolute_difference_as_percent_of_the_mean_size": 197.9, "mean_absolute_difference_in_changes_between_members_as_percent_of_their_mean_size": 34.6}, "HSE06, relaxed against r²SCAN": {"on_each_member's_sign": {"agree": 3, "disagree": 0}, "on_each_pair's_order": {"agree": 2, "disagree": 0, "too_close_to_tell": 1}, "mean_difference": -0.633, "mean_absolute_difference_as_percent_of_the_mean_size": 133.8, "mean_absolute_difference_in_changes_between_members_as_percent_of_their_mean_size": 15.4}}}, {"quantity": "the mean over sites of the barrier of the lowest hop found at charge +2 (the vacancy moves), in eV", "methods_and_checks": [{"for": ["In:Zn = 2:1, in cells of 168 atoms, cooled at 30 K/ps", "In:Ga = 2:1, in cells of 180 atoms, cooled at 10 K/ps"], "about": "Plane-wave PAW DFT, in periodic amorphous cells of about 72 metal atoms that a learned potential quenched and r²SCAN relaxed. r²SCAN found the structures, and the hybrids are single points there. DD-PBE0 has 1/ε∞ of exact exchange, and HISS is a double range-separated hybrid. \"HSE06, relaxed\" is no single point, but has each structure converged again in HSE06. At each charge DFT relaxed starting structures about the site, and for a full shell that stayed there a learned potential proposed more. The lowest form at the site was taken, which needn't be the lowest in the cell. Where hops were searched, it then settled, step by step, into any lower minimum that it reaches with its electrons kept, either over less than 0.2 eV or, if that minimum is no hop away, by a way no higher than its lowest hop. Values are for the settled form unless they say otherwise. A vacancy lies at that O site of the perfect film which is left over when all O are matched to those by the least movement, so it can move while trapped electrons stay on some of the same metals. An ionised one often settles at another site, and its main level then includes that move. Annealing, which wasn't done, would let an ionised one find lower sites and the glass close up further about it, and so raise its levels. A hop moves an O or H by over 1.5 Å to another site, or changes what an H is bonded to. It keeps any trapped electrons at every minimum and saddle on its way, and in r²SCAN has a barrier back of at least 0.15 eV. Its barrier is r²SCAN's highest saddle over the start, with no zero-point energy or correction for images. Where it has several, those within 0.1 eV of that one were tested too, and some lower ones, as where its prefactor is large. Its rate adds the waiting time over any of them that lengthens the wait by a quarter or more in some method. An untested one may still be the slowest. A rate is along that one way, and counts no time in any minimum but the start. A hop's end may fall further. A single hop may be undone, so these aren't the activation energies of diffusion. A hop is a site's lowest of its sort in r²SCAN, even where the defect would sooner ionise. A site has no value where none of that sort was converged, and may have none where its search suggests a lower one, so those that have one needn't be typical. Nor has it one in a method in which the hop is shallow, with a filled level at its start or a counted saddle over the conduction edge or within 0.3 eV of it. Two sites of a cell that give the same values, as where they lead to one form, count once. The methods share their sites, so they can agree on a difference that is only the sites' scatter, and the margin is only about one standard error of a difference. Against the RPA at the same structures, 36 barriers of defects with H were on average 12% lower in r²SCAN, and 7 to 8% in HSE06 and DD-PBE0, while HISS's scattered by 12%. For 24 of bare vacancies, the root mean square difference was 5% in HSE06 and DD-PBE0, 10% in r²SCAN and 14% in HISS. Converged again in cells eight times as large, in r²SCAN at the lower cutoff, 61 barriers moved by 0.10 eV (root mean square; 12% of their mean), and most where the defect rearranges the film widely. Nine more had saddles whose filled level lay over r²SCAN's conduction edge or within 0.3 eV of it, and at least four of those ionised. Even with their electrons kept at the defect, the nine fell by 25% on average (17% in HSE06 at those structures), and two by over 75%. We found no measured barrier or rate that is known to be this defect's, so these values are unchecked. Models of films' anneals and transistors' drift that were built on like calculations have missed their tests against measurements."}, {"for": ["In:Al = 2:1, in cells of 150 atoms, cooled at 30 K/ps"], "about": "Plane-wave PAW DFT, in periodic amorphous cells of 52 to 72 metal atoms that a learned potential quenched and r²SCAN relaxed. r²SCAN found the structures, and the hybrids are single points there. DD-PBE0 has 1/ε∞ of exact exchange, and HISS is a double range-separated hybrid. \"HSE06, relaxed\" is no single point, but has each structure converged again in HSE06. At each charge DFT relaxed starting structures about the site, and for a full shell that stayed there a learned potential proposed more. The lowest form at the site was taken, which needn't be the lowest in the cell. Where hops were searched, it then settled, step by step, into any lower minimum that it reaches with its electrons kept, either over less than 0.2 eV or, if that minimum is no hop away, by a way no higher than its lowest hop. Values are for the settled form unless they say otherwise. A vacancy lies at that O site of the perfect film which is left over when all O are matched to those by the least movement, so it can move while trapped electrons stay on some of the same metals. An ionised one often settles at another site, and its main level then includes that move. Annealing, which wasn't done, would let an ionised one find lower sites and the glass close up further about it, and so raise its levels. Where no other start held two electrons, some moved metals or an O by 1 to 3 Å to make room for them, and how fast such a form arises is unknown. A hop moves an O or H by over 1.5 Å to another site, or changes what an H is bonded to. It keeps any trapped electrons at every minimum and saddle on its way, and in r²SCAN has a barrier back of at least 0.15 eV. Its barrier is r²SCAN's highest saddle over the start, with no zero-point energy or correction for images. Where it has several, those within 0.1 eV of that one were tested too, and some lower ones, as where its prefactor is large. Its rate adds the waiting time over any of them that lengthens the wait by a quarter or more in some method. An untested one may still be the slowest. A rate is along that one way, and counts no time in any minimum but the start. A hop's end may fall further. A single hop may be undone, so these aren't the activation energies of diffusion. A hop is a site's lowest of its sort in r²SCAN, even where the defect would sooner ionise. A site has no value where none of that sort was converged, and may have none where its search suggests a lower one, so those that have one needn't be typical. Nor has it one in a method in which the hop is shallow, with a filled level at its start or a counted saddle over the conduction edge or within 0.3 eV of it. Two sites of a cell that give the same values, as where they lead to one form, count once. The methods share their sites, so they can agree on a difference that is only the sites' scatter, and the margin is only about one standard error of a difference. A random sample of defects was repeated, across some tens of amorphous oxides of In or Sn with various other cations. Against the RPA at the same structures, 227 barriers differed by 14% of their mean in r²SCAN, 8% in HSE06, 7% in DD-PBE0 and 18% in HISS (root mean squares). On average r²SCAN's were 7% lower, and HISS's 7% higher. The following tests are of the same methods in amorphous In–Ga–Zn oxides, and not in this film. Converged again in cells eight times as large, in r²SCAN at the lower cutoff, 61 barriers moved by 0.10 eV (root mean square; 12% of their mean), and most where the defect rearranges the film widely. Nine more had saddles whose filled level lay over r²SCAN's conduction edge or within 0.3 eV of it, and at least four of those ionised. Even with their electrons kept at the defect, the nine fell by 25% on average (17% in HSE06 at those structures), and two by over 75%. Nothing that this method gives for defects in this film has been checked against measurements. Against six measured amorphous oxides with Sn or Mg, HSE06's gaps were on average 31% too narrow, and HISS's and DD-PBE0's 12 and 15% off (root mean squares). What follows is of the same method in oxides of In, Ga and Zn alone. We found no measured barrier or rate that is known to be this defect's, so these values are unchecked. Models of films' anneals and transistors' drift that were built on like calculations have missed their tests against measurements."}], "members": [{"member": "In:Zn = 2:1, in cells of 168 atoms, cooled at 30 K/ps", "note": "Over 28 of 32 sites, with a standard error of about 0.05.", "r²SCAN": 0.56, "HSE06": 0.59, "DD-PBE0": 0.59, "HISS": 0.66, "HSE06, relaxed": 0.6}, {"member": "In:Al = 2:1, in cells of 150 atoms, cooled at 30 K/ps", "note": "Over 12 of 12 sites, with a standard error of about 0.09.", "r²SCAN": 0.57, "HSE06": 0.59, "DD-PBE0": 0.6, "HISS": 0.63, "HSE06, relaxed": 0.59}, {"member": "In:Ga = 2:1, in cells of 180 atoms, cooled at 10 K/ps", "note": "Over 27 of 32 sites, with a standard error of about 0.06.", "r²SCAN": 0.55, "HSE06": 0.57, "DD-PBE0": 0.57, "HISS": 0.61, "HSE06, relaxed": 0.57}], "agreement": {"margin": 0.13, "all methods": {"on_each_member's_sign": {"agree": 3, "disagree": 0}, "on_each_pair's_order": {"agree": 0, "disagree": 0, "too_close_to_tell": 3}}, "HSE06 against r²SCAN": {"on_each_member's_sign": {"agree": 3, "disagree": 0}, "on_each_pair's_order": {"agree": 0, "disagree": 0, "too_close_to_tell": 3}, "mean_difference": 0.0233, "mean_absolute_difference_as_percent_of_the_mean_size": 4.2, "mean_absolute_difference_in_changes_between_members_as_percent_of_their_mean_size": null}, "DD-PBE0 against r²SCAN": {"on_each_member's_sign": {"agree": 3, "disagree": 0}, "on_each_pair's_order": {"agree": 0, "disagree": 0, "too_close_to_tell": 3}, "mean_difference": 0.0267, "mean_absolute_difference_as_percent_of_the_mean_size": 4.8, "mean_absolute_difference_in_changes_between_members_as_percent_of_their_mean_size": null}, "HISS against r²SCAN": {"on_each_member's_sign": {"agree": 3, "disagree": 0}, "on_each_pair's_order": {"agree": 0, "disagree": 0, "too_close_to_tell": 3}, "mean_difference": 0.0733, "mean_absolute_difference_as_percent_of_the_mean_size": 13.1, "mean_absolute_difference_in_changes_between_members_as_percent_of_their_mean_size": null}, "HSE06, relaxed against r²SCAN": {"on_each_member's_sign": {"agree": 3, "disagree": 0}, "on_each_pair's_order": {"agree": 0, "disagree": 0, "too_close_to_tell": 3}, "mean_difference": 0.0267, "mean_absolute_difference_as_percent_of_the_mean_size": 4.8, "mean_absolute_difference_in_changes_between_members_as_percent_of_their_mean_size": null}}}, {"quantity": "the mean over sites of log10 of the rate per second of the lowest hop found at charge +2 (the vacancy moves), at 400 °C", "methods_and_checks": [{"for": ["In:Zn = 2:1, in cells of 168 atoms, cooled at 30 K/ps", "In:Ga = 2:1, in cells of 180 atoms, cooled at 10 K/ps"], "about": "Plane-wave PAW DFT, in periodic amorphous cells of about 72 metal atoms that a learned potential quenched and r²SCAN relaxed. r²SCAN found the structures, and the hybrids are single points there. DD-PBE0 has 1/ε∞ of exact exchange, and HISS is a double range-separated hybrid. \"HSE06, relaxed\" is no single point, but has each structure converged again in HSE06. At each charge DFT relaxed starting structures about the site, and for a full shell that stayed there a learned potential proposed more. The lowest form at the site was taken, which needn't be the lowest in the cell. Where hops were searched, it then settled, step by step, into any lower minimum that it reaches with its electrons kept, either over less than 0.2 eV or, if that minimum is no hop away, by a way no higher than its lowest hop. Values are for the settled form unless they say otherwise. A vacancy lies at that O site of the perfect film which is left over when all O are matched to those by the least movement, so it can move while trapped electrons stay on some of the same metals. An ionised one often settles at another site, and its main level then includes that move. Annealing, which wasn't done, would let an ionised one find lower sites and the glass close up further about it, and so raise its levels. A hop moves an O or H by over 1.5 Å to another site, or changes what an H is bonded to. It keeps any trapped electrons at every minimum and saddle on its way, and in r²SCAN has a barrier back of at least 0.15 eV. Its barrier is r²SCAN's highest saddle over the start, with no zero-point energy or correction for images. Where it has several, those within 0.1 eV of that one were tested too, and some lower ones, as where its prefactor is large. Its rate adds the waiting time over any of them that lengthens the wait by a quarter or more in some method. An untested one may still be the slowest. A rate is along that one way, and counts no time in any minimum but the start. A hop's end may fall further. A single hop may be undone, so these aren't the activation energies of diffusion. A hop is a site's lowest of its sort in r²SCAN, even where the defect would sooner ionise. A site has no value where none of that sort was converged, and may have none where its search suggests a lower one, so those that have one needn't be typical. Nor has it one in a method in which the hop is shallow, with a filled level at its start or a counted saddle over the conduction edge or within 0.3 eV of it. Rates are from harmonic transition-state theory with quantum modes and no thermal expansion, times Skodje and Truhlar's tunnelling factor for a parabolic barrier. A prefactor is one saddle's rate divided by exp(−barrier/kT), so it includes the zero-point energy, which the barrier leaves out. Every method's rate has r²SCAN's prefactor, in which any other mode within 15 cm⁻¹ of zero counts as 15. Two sites of a cell that give the same values, as where they lead to one form, count once. The methods share their sites, so they can agree on a difference that is only the sites' scatter, and the margin is only about one standard error of a difference. Against the RPA at the same structures, 36 barriers of defects with H were on average 12% lower in r²SCAN, and 7 to 8% in HSE06 and DD-PBE0, while HISS's scattered by 12%. For 24 of bare vacancies, the root mean square difference was 5% in HSE06 and DD-PBE0, 10% in r²SCAN and 14% in HISS. Converged again in cells eight times as large, in r²SCAN at the lower cutoff, 61 barriers moved by 0.10 eV (root mean square; 12% of their mean), and most where the defect rearranges the film widely. Nine more had saddles whose filled level lay over r²SCAN's conduction edge or within 0.3 eV of it, and at least four of those ionised. Even with their electrons kept at the defect, the nine fell by 25% on average (17% in HSE06 at those structures), and two by over 75%. We found no measured barrier or rate that is known to be this defect's, so these values are unchecked. Models of films' anneals and transistors' drift that were built on like calculations have missed their tests against measurements."}, {"for": ["In:Al = 2:1, in cells of 150 atoms, cooled at 30 K/ps"], "about": "Plane-wave PAW DFT, in periodic amorphous cells of 52 to 72 metal atoms that a learned potential quenched and r²SCAN relaxed. r²SCAN found the structures, and the hybrids are single points there. DD-PBE0 has 1/ε∞ of exact exchange, and HISS is a double range-separated hybrid. \"HSE06, relaxed\" is no single point, but has each structure converged again in HSE06. At each charge DFT relaxed starting structures about the site, and for a full shell that stayed there a learned potential proposed more. The lowest form at the site was taken, which needn't be the lowest in the cell. Where hops were searched, it then settled, step by step, into any lower minimum that it reaches with its electrons kept, either over less than 0.2 eV or, if that minimum is no hop away, by a way no higher than its lowest hop. Values are for the settled form unless they say otherwise. A vacancy lies at that O site of the perfect film which is left over when all O are matched to those by the least movement, so it can move while trapped electrons stay on some of the same metals. An ionised one often settles at another site, and its main level then includes that move. Annealing, which wasn't done, would let an ionised one find lower sites and the glass close up further about it, and so raise its levels. Where no other start held two electrons, some moved metals or an O by 1 to 3 Å to make room for them, and how fast such a form arises is unknown. A hop moves an O or H by over 1.5 Å to another site, or changes what an H is bonded to. It keeps any trapped electrons at every minimum and saddle on its way, and in r²SCAN has a barrier back of at least 0.15 eV. Its barrier is r²SCAN's highest saddle over the start, with no zero-point energy or correction for images. Where it has several, those within 0.1 eV of that one were tested too, and some lower ones, as where its prefactor is large. Its rate adds the waiting time over any of them that lengthens the wait by a quarter or more in some method. An untested one may still be the slowest. A rate is along that one way, and counts no time in any minimum but the start. A hop's end may fall further. A single hop may be undone, so these aren't the activation energies of diffusion. A hop is a site's lowest of its sort in r²SCAN, even where the defect would sooner ionise. A site has no value where none of that sort was converged, and may have none where its search suggests a lower one, so those that have one needn't be typical. Nor has it one in a method in which the hop is shallow, with a filled level at its start or a counted saddle over the conduction edge or within 0.3 eV of it. Rates are from harmonic transition-state theory with quantum modes and no thermal expansion, times Skodje and Truhlar's tunnelling factor for a parabolic barrier. A prefactor is one saddle's rate divided by exp(−barrier/kT), so it includes the zero-point energy, which the barrier leaves out. Every method's rate has r²SCAN's prefactor, in which any other mode within 15 cm⁻¹ of zero counts as 15. Two sites of a cell that give the same values, as where they lead to one form, count once. The methods share their sites, so they can agree on a difference that is only the sites' scatter, and the margin is only about one standard error of a difference. A random sample of defects was repeated, across some tens of amorphous oxides of In or Sn with various other cations. Against the RPA at the same structures, 227 barriers differed by 14% of their mean in r²SCAN, 8% in HSE06, 7% in DD-PBE0 and 18% in HISS (root mean squares). On average r²SCAN's were 7% lower, and HISS's 7% higher. The following tests are of the same methods in amorphous In–Ga–Zn oxides, and not in this film. Converged again in cells eight times as large, in r²SCAN at the lower cutoff, 61 barriers moved by 0.10 eV (root mean square; 12% of their mean), and most where the defect rearranges the film widely. Nine more had saddles whose filled level lay over r²SCAN's conduction edge or within 0.3 eV of it, and at least four of those ionised. Even with their electrons kept at the defect, the nine fell by 25% on average (17% in HSE06 at those structures), and two by over 75%. Nothing that this method gives for defects in this film has been checked against measurements. Against six measured amorphous oxides with Sn or Mg, HSE06's gaps were on average 31% too narrow, and HISS's and DD-PBE0's 12 and 15% off (root mean squares). What follows is of the same method in oxides of In, Ga and Zn alone. We found no measured barrier or rate that is known to be this defect's, so these values are unchecked. Models of films' anneals and transistors' drift that were built on like calculations have missed their tests against measurements."}], "members": [{"member": "In:Zn = 2:1, in cells of 168 atoms, cooled at 30 K/ps", "note": "Over 27 of 32 sites, with a standard error of about 0.32.", "r²SCAN": 8.7, "HSE06": 8.3, "DD-PBE0": 8.3, "HISS": 7.7, "HSE06, relaxed": 8.3}, {"member": "In:Al = 2:1, in cells of 150 atoms, cooled at 30 K/ps", "note": "Over 12 of 12 sites, with a standard error of about 0.54. At 1 of the 12 sites the hop is too fast for the theory in some method, and the mean takes its formula's rate all the same, up to kT/h.", "r²SCAN": 8.9, "HSE06": 8.7, "DD-PBE0": 8.7, "HISS": 8.4, "HSE06, relaxed": 8.8}, {"member": "In:Ga = 2:1, in cells of 180 atoms, cooled at 10 K/ps", "note": "Over 27 of 32 sites, with a standard error of about 0.43. At 2 of the 32 sites the hop is too fast for the theory in some method, and the mean takes its formula's rate all the same, up to kT/h.", "r²SCAN": 9.0, "HSE06": 8.8, "DD-PBE0": 8.8, "HISS": 8.4, "HSE06, relaxed": 8.8}], "agreement": {"margin": 0.76, "all methods": {"on_each_member's_sign": {"agree": 3, "disagree": 0}, "on_each_pair's_order": {"agree": 0, "disagree": 0, "too_close_to_tell": 3}}, "HSE06 against r²SCAN": {"on_each_member's_sign": {"agree": 3, "disagree": 0}, "on_each_pair's_order": {"agree": 0, "disagree": 0, "too_close_to_tell": 3}, "mean_difference": -0.267, "mean_absolute_difference_as_percent_of_the_mean_size": 3.0, "mean_absolute_difference_in_changes_between_members_as_percent_of_their_mean_size": null}, "DD-PBE0 against r²SCAN": {"on_each_member's_sign": {"agree": 3, "disagree": 0}, "on_each_pair's_order": {"agree": 0, "disagree": 0, "too_close_to_tell": 3}, "mean_difference": -0.267, "mean_absolute_difference_as_percent_of_the_mean_size": 3.0, "mean_absolute_difference_in_changes_between_members_as_percent_of_their_mean_size": null}, "HISS against r²SCAN": {"on_each_member's_sign": {"agree": 3, "disagree": 0}, "on_each_pair's_order": {"agree": 0, "disagree": 0, "too_close_to_tell": 3}, "mean_difference": -0.7, "mean_absolute_difference_as_percent_of_the_mean_size": 7.9, "mean_absolute_difference_in_changes_between_members_as_percent_of_their_mean_size": null}, "HSE06, relaxed against r²SCAN": {"on_each_member's_sign": {"agree": 3, "disagree": 0}, "on_each_pair's_order": {"agree": 0, "disagree": 0, "too_close_to_tell": 3}, "mean_difference": -0.233, "mean_absolute_difference_as_percent_of_the_mean_size": 2.6, "mean_absolute_difference_in_changes_between_members_as_percent_of_their_mean_size": null}}}, {"quantity": "the mean over sites of the barrier of the lowest hop found at charge 0 (the vacancy moves), in eV", "methods_and_checks": [{"for": ["In:Zn = 2:1, in cells of 168 atoms, cooled at 30 K/ps", "In:Ga = 2:1, in cells of 180 atoms, cooled at 10 K/ps"], "about": "Plane-wave PAW DFT, in periodic amorphous cells of about 72 metal atoms that a learned potential quenched and r²SCAN relaxed. r²SCAN found the structures, and the hybrids are single points there. DD-PBE0 has 1/ε∞ of exact exchange, and HISS is a double range-separated hybrid. \"HSE06, relaxed\" is no single point, but has each structure converged again in HSE06. At each charge DFT relaxed starting structures about the site, and for a full shell that stayed there a learned potential proposed more. The lowest form at the site was taken, which needn't be the lowest in the cell. Where hops were searched, it then settled, step by step, into any lower minimum that it reaches with its electrons kept, either over less than 0.2 eV or, if that minimum is no hop away, by a way no higher than its lowest hop. Values are for the settled form unless they say otherwise. A vacancy lies at that O site of the perfect film which is left over when all O are matched to those by the least movement, so it can move while trapped electrons stay on some of the same metals. An ionised one often settles at another site, and its main level then includes that move. Annealing, which wasn't done, would let an ionised one find lower sites and the glass close up further about it, and so raise its levels. A hop moves an O or H by over 1.5 Å to another site, or changes what an H is bonded to. It keeps any trapped electrons at every minimum and saddle on its way, and in r²SCAN has a barrier back of at least 0.15 eV. Its barrier is r²SCAN's highest saddle over the start, with no zero-point energy or correction for images. Where it has several, those within 0.1 eV of that one were tested too, and some lower ones, as where its prefactor is large. Its rate adds the waiting time over any of them that lengthens the wait by a quarter or more in some method. An untested one may still be the slowest. A rate is along that one way, and counts no time in any minimum but the start. A hop's end may fall further. A single hop may be undone, so these aren't the activation energies of diffusion. A hop is a site's lowest of its sort in r²SCAN, even where the defect would sooner ionise. A site has no value where none of that sort was converged, and may have none where its search suggests a lower one, so those that have one needn't be typical. Nor has it one in a method in which the hop is shallow, with a filled level at its start or a counted saddle over the conduction edge or within 0.3 eV of it. Two sites of a cell that give the same values, as where they lead to one form, count once. The methods share their sites, so they can agree on a difference that is only the sites' scatter, and the margin is only about one standard error of a difference. Against the RPA at the same structures, 36 barriers of defects with H were on average 12% lower in r²SCAN, and 7 to 8% in HSE06 and DD-PBE0, while HISS's scattered by 12%. For 24 of bare vacancies, the root mean square difference was 5% in HSE06 and DD-PBE0, 10% in r²SCAN and 14% in HISS. Converged again in cells eight times as large, in r²SCAN at the lower cutoff, 61 barriers moved by 0.10 eV (root mean square; 12% of their mean), and most where the defect rearranges the film widely. Nine more had saddles whose filled level lay over r²SCAN's conduction edge or within 0.3 eV of it, and at least four of those ionised. Even with their electrons kept at the defect, the nine fell by 25% on average (17% in HSE06 at those structures), and two by over 75%. We found no measured barrier or rate that is known to be this defect's, so these values are unchecked. Models of films' anneals and transistors' drift that were built on like calculations have missed their tests against measurements."}, {"for": ["In:Al = 2:1, in cells of 150 atoms, cooled at 30 K/ps"], "about": "Plane-wave PAW DFT, in periodic amorphous cells of 52 to 72 metal atoms that a learned potential quenched and r²SCAN relaxed. r²SCAN found the structures, and the hybrids are single points there. DD-PBE0 has 1/ε∞ of exact exchange, and HISS is a double range-separated hybrid. \"HSE06, relaxed\" is no single point, but has each structure converged again in HSE06. At each charge DFT relaxed starting structures about the site, and for a full shell that stayed there a learned potential proposed more. The lowest form at the site was taken, which needn't be the lowest in the cell. Where hops were searched, it then settled, step by step, into any lower minimum that it reaches with its electrons kept, either over less than 0.2 eV or, if that minimum is no hop away, by a way no higher than its lowest hop. Values are for the settled form unless they say otherwise. A vacancy lies at that O site of the perfect film which is left over when all O are matched to those by the least movement, so it can move while trapped electrons stay on some of the same metals. An ionised one often settles at another site, and its main level then includes that move. Annealing, which wasn't done, would let an ionised one find lower sites and the glass close up further about it, and so raise its levels. Where no other start held two electrons, some moved metals or an O by 1 to 3 Å to make room for them, and how fast such a form arises is unknown. A hop moves an O or H by over 1.5 Å to another site, or changes what an H is bonded to. It keeps any trapped electrons at every minimum and saddle on its way, and in r²SCAN has a barrier back of at least 0.15 eV. Its barrier is r²SCAN's highest saddle over the start, with no zero-point energy or correction for images. Where it has several, those within 0.1 eV of that one were tested too, and some lower ones, as where its prefactor is large. Its rate adds the waiting time over any of them that lengthens the wait by a quarter or more in some method. An untested one may still be the slowest. A rate is along that one way, and counts no time in any minimum but the start. A hop's end may fall further. A single hop may be undone, so these aren't the activation energies of diffusion. A hop is a site's lowest of its sort in r²SCAN, even where the defect would sooner ionise. A site has no value where none of that sort was converged, and may have none where its search suggests a lower one, so those that have one needn't be typical. Nor has it one in a method in which the hop is shallow, with a filled level at its start or a counted saddle over the conduction edge or within 0.3 eV of it. Two sites of a cell that give the same values, as where they lead to one form, count once. The methods share their sites, so they can agree on a difference that is only the sites' scatter, and the margin is only about one standard error of a difference. A random sample of defects was repeated, across some tens of amorphous oxides of In or Sn with various other cations. Against the RPA at the same structures, 227 barriers differed by 14% of their mean in r²SCAN, 8% in HSE06, 7% in DD-PBE0 and 18% in HISS (root mean squares). On average r²SCAN's were 7% lower, and HISS's 7% higher. The following tests are of the same methods in amorphous In–Ga–Zn oxides, and not in this film. Converged again in cells eight times as large, in r²SCAN at the lower cutoff, 61 barriers moved by 0.10 eV (root mean square; 12% of their mean), and most where the defect rearranges the film widely. Nine more had saddles whose filled level lay over r²SCAN's conduction edge or within 0.3 eV of it, and at least four of those ionised. Even with their electrons kept at the defect, the nine fell by 25% on average (17% in HSE06 at those structures), and two by over 75%. Nothing that this method gives for defects in this film has been checked against measurements. Against six measured amorphous oxides with Sn or Mg, HSE06's gaps were on average 31% too narrow, and HISS's and DD-PBE0's 12 and 15% off (root mean squares). What follows is of the same method in oxides of In, Ga and Zn alone. We found no measured barrier or rate that is known to be this defect's, so these values are unchecked. Models of films' anneals and transistors' drift that were built on like calculations have missed their tests against measurements."}], "members": [{"member": "In:Zn = 2:1, in cells of 168 atoms, cooled at 30 K/ps", "note": "Over 7 of 32 sites, with a standard error of about 0.24. In r²SCAN the defect would probably ionise first at 6 of them, and the hop is shallow at 6 of them, where a larger cell would probably lower its barrier.", "DD-PBE0": 1.44, "HISS": 1.66}, {"member": "In:Al = 2:1, in cells of 150 atoms, cooled at 30 K/ps", "note": "Over 7 of 12 sites, with a standard error of about 0.41. In r²SCAN the defect would probably ionise first at 5 of them, and the hop is shallow at 7 of them, where a larger cell would probably lower its barrier.", "DD-PBE0": 1.6}, {"member": "In:Ga = 2:1, in cells of 180 atoms, cooled at 10 K/ps", "note": "Over 16 of 32 sites, with a standard error of about 0.15. In r²SCAN the defect would probably ionise first at 16 of them, and the hop is shallow at 14 of them, where a larger cell would probably lower its barrier.", "DD-PBE0": 2.06}]}, {"quantity": "the mean over sites of log10 of the rate per second of the lowest hop found at charge 0 (the vacancy moves), at 400 °C", "methods_and_checks": [{"for": ["In:Zn = 2:1, in cells of 168 atoms, cooled at 30 K/ps", "In:Ga = 2:1, in cells of 180 atoms, cooled at 10 K/ps"], "about": "Plane-wave PAW DFT, in periodic amorphous cells of about 72 metal atoms that a learned potential quenched and r²SCAN relaxed. r²SCAN found the structures, and the hybrids are single points there. DD-PBE0 has 1/ε∞ of exact exchange, and HISS is a double range-separated hybrid. \"HSE06, relaxed\" is no single point, but has each structure converged again in HSE06. At each charge DFT relaxed starting structures about the site, and for a full shell that stayed there a learned potential proposed more. The lowest form at the site was taken, which needn't be the lowest in the cell. Where hops were searched, it then settled, step by step, into any lower minimum that it reaches with its electrons kept, either over less than 0.2 eV or, if that minimum is no hop away, by a way no higher than its lowest hop. Values are for the settled form unless they say otherwise. A vacancy lies at that O site of the perfect film which is left over when all O are matched to those by the least movement, so it can move while trapped electrons stay on some of the same metals. An ionised one often settles at another site, and its main level then includes that move. Annealing, which wasn't done, would let an ionised one find lower sites and the glass close up further about it, and so raise its levels. A hop moves an O or H by over 1.5 Å to another site, or changes what an H is bonded to. It keeps any trapped electrons at every minimum and saddle on its way, and in r²SCAN has a barrier back of at least 0.15 eV. Its barrier is r²SCAN's highest saddle over the start, with no zero-point energy or correction for images. Where it has several, those within 0.1 eV of that one were tested too, and some lower ones, as where its prefactor is large. Its rate adds the waiting time over any of them that lengthens the wait by a quarter or more in some method. An untested one may still be the slowest. A rate is along that one way, and counts no time in any minimum but the start. A hop's end may fall further. A single hop may be undone, so these aren't the activation energies of diffusion. A hop is a site's lowest of its sort in r²SCAN, even where the defect would sooner ionise. A site has no value where none of that sort was converged, and may have none where its search suggests a lower one, so those that have one needn't be typical. Nor has it one in a method in which the hop is shallow, with a filled level at its start or a counted saddle over the conduction edge or within 0.3 eV of it. Rates are from harmonic transition-state theory with quantum modes and no thermal expansion, times Skodje and Truhlar's tunnelling factor for a parabolic barrier. A prefactor is one saddle's rate divided by exp(−barrier/kT), so it includes the zero-point energy, which the barrier leaves out. Every method's rate has r²SCAN's prefactor, in which any other mode within 15 cm⁻¹ of zero counts as 15. Two sites of a cell that give the same values, as where they lead to one form, count once. The methods share their sites, so they can agree on a difference that is only the sites' scatter, and the margin is only about one standard error of a difference. Against the RPA at the same structures, 36 barriers of defects with H were on average 12% lower in r²SCAN, and 7 to 8% in HSE06 and DD-PBE0, while HISS's scattered by 12%. For 24 of bare vacancies, the root mean square difference was 5% in HSE06 and DD-PBE0, 10% in r²SCAN and 14% in HISS. Converged again in cells eight times as large, in r²SCAN at the lower cutoff, 61 barriers moved by 0.10 eV (root mean square; 12% of their mean), and most where the defect rearranges the film widely. Nine more had saddles whose filled level lay over r²SCAN's conduction edge or within 0.3 eV of it, and at least four of those ionised. Even with their electrons kept at the defect, the nine fell by 25% on average (17% in HSE06 at those structures), and two by over 75%. We found no measured barrier or rate that is known to be this defect's, so these values are unchecked. Models of films' anneals and transistors' drift that were built on like calculations have missed their tests against measurements."}, {"for": ["In:Al = 2:1, in cells of 150 atoms, cooled at 30 K/ps"], "about": "Plane-wave PAW DFT, in periodic amorphous cells of 52 to 72 metal atoms that a learned potential quenched and r²SCAN relaxed. r²SCAN found the structures, and the hybrids are single points there. DD-PBE0 has 1/ε∞ of exact exchange, and HISS is a double range-separated hybrid. \"HSE06, relaxed\" is no single point, but has each structure converged again in HSE06. At each charge DFT relaxed starting structures about the site, and for a full shell that stayed there a learned potential proposed more. The lowest form at the site was taken, which needn't be the lowest in the cell. Where hops were searched, it then settled, step by step, into any lower minimum that it reaches with its electrons kept, either over less than 0.2 eV or, if that minimum is no hop away, by a way no higher than its lowest hop. Values are for the settled form unless they say otherwise. A vacancy lies at that O site of the perfect film which is left over when all O are matched to those by the least movement, so it can move while trapped electrons stay on some of the same metals. An ionised one often settles at another site, and its main level then includes that move. Annealing, which wasn't done, would let an ionised one find lower sites and the glass close up further about it, and so raise its levels. Where no other start held two electrons, some moved metals or an O by 1 to 3 Å to make room for them, and how fast such a form arises is unknown. A hop moves an O or H by over 1.5 Å to another site, or changes what an H is bonded to. It keeps any trapped electrons at every minimum and saddle on its way, and in r²SCAN has a barrier back of at least 0.15 eV. Its barrier is r²SCAN's highest saddle over the start, with no zero-point energy or correction for images. Where it has several, those within 0.1 eV of that one were tested too, and some lower ones, as where its prefactor is large. Its rate adds the waiting time over any of them that lengthens the wait by a quarter or more in some method. An untested one may still be the slowest. A rate is along that one way, and counts no time in any minimum but the start. A hop's end may fall further. A single hop may be undone, so these aren't the activation energies of diffusion. A hop is a site's lowest of its sort in r²SCAN, even where the defect would sooner ionise. A site has no value where none of that sort was converged, and may have none where its search suggests a lower one, so those that have one needn't be typical. Nor has it one in a method in which the hop is shallow, with a filled level at its start or a counted saddle over the conduction edge or within 0.3 eV of it. Rates are from harmonic transition-state theory with quantum modes and no thermal expansion, times Skodje and Truhlar's tunnelling factor for a parabolic barrier. A prefactor is one saddle's rate divided by exp(−barrier/kT), so it includes the zero-point energy, which the barrier leaves out. Every method's rate has r²SCAN's prefactor, in which any other mode within 15 cm⁻¹ of zero counts as 15. Two sites of a cell that give the same values, as where they lead to one form, count once. The methods share their sites, so they can agree on a difference that is only the sites' scatter, and the margin is only about one standard error of a difference. A random sample of defects was repeated, across some tens of amorphous oxides of In or Sn with various other cations. Against the RPA at the same structures, 227 barriers differed by 14% of their mean in r²SCAN, 8% in HSE06, 7% in DD-PBE0 and 18% in HISS (root mean squares). On average r²SCAN's were 7% lower, and HISS's 7% higher. The following tests are of the same methods in amorphous In–Ga–Zn oxides, and not in this film. Converged again in cells eight times as large, in r²SCAN at the lower cutoff, 61 barriers moved by 0.10 eV (root mean square; 12% of their mean), and most where the defect rearranges the film widely. Nine more had saddles whose filled level lay over r²SCAN's conduction edge or within 0.3 eV of it, and at least four of those ionised. Even with their electrons kept at the defect, the nine fell by 25% on average (17% in HSE06 at those structures), and two by over 75%. Nothing that this method gives for defects in this film has been checked against measurements. Against six measured amorphous oxides with Sn or Mg, HSE06's gaps were on average 31% too narrow, and HISS's and DD-PBE0's 12 and 15% off (root mean squares). What follows is of the same method in oxides of In, Ga and Zn alone. We found no measured barrier or rate that is known to be this defect's, so these values are unchecked. Models of films' anneals and transistors' drift that were built on like calculations have missed their tests against measurements."}], "members": [{"member": "In:Zn = 2:1, in cells of 168 atoms, cooled at 30 K/ps", "note": "Over 7 of 32 sites, with a standard error of about 1.51. In r²SCAN the defect would probably ionise first at 6 of them, and the hop is shallow at 6 of them, where a larger cell would probably lower its barrier.", "DD-PBE0": 3.0, "HISS": 1.3}, {"member": "In:Al = 2:1, in cells of 150 atoms, cooled at 30 K/ps", "note": "Over 7 of 12 sites, with a standard error of about 2.87. In r²SCAN the defect would probably ionise first at 5 of them, and the hop is shallow at 7 of them, where a larger cell would probably lower its barrier.", "DD-PBE0": 1.6}, {"member": "In:Ga = 2:1, in cells of 180 atoms, cooled at 10 K/ps", "note": "Over 16 of 32 sites, with a standard error of about 1.10. In r²SCAN the defect would probably ionise first at 16 of them, and the hop is shallow at 14 of them, where a larger cell would probably lower its barrier.", "DD-PBE0": -2.0}]}]}